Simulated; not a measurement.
{"material": "Mn in Co at 400 K", "family": "solutes at the grain boundaries of liners, plugs and other chip metals", "design": {"metal": "Co", "solute": "Mn", "kelvin": 400}, "subject": "A solute's segregation to high-angle grain boundaries of a metal", "method": "The DFT code: r²SCAN with PAW at 420 eV and Gaussian smearing of 0.2 eV, extrapolated to none, with spin where the host is Co, and a starting spin on solutes that may keep one. One solute lies in a crystal of 96 to 128 atoms, or at one of three high-angle boundaries in a periodic bicrystal of 80 to 112. The learned potential PET-OMat (or PET-MAD, for Ti, and for O and F in Co, Mo and W) picks up to four sites at each, and DFT relaxes them. The boundaries' widths, the harmonic vibrations and the thermal expansion come from such a potential. White and Coghlan's isotherm combines the sites. Each energy is corrected, from DFT's stress, for the strain that the cell would release if the grain could swell or the boundary widen. The boundary's stiffness is the potential's.", "check_against_measurements": {"summary": "No usable free energy of one solute was found measured in any of these metals, so the checks are on others. On fourteen pairs in Cu, Ni, Al, Pt and Nb, the change between two solutes was 0.28 eV off, against 0.46 for predicting no change, and on ten in Fe it was 0.55 against 0.35, mostly since P and S were 1.1 and 0.7 eV too strong, with nearly every large change in the right direction. The measured values were about 0.6 of ours, so the error grows with the strength. Four pairs in hcp metals were checked, which is too few for a verdict. Ca and Y in Mg (−0.37 and −0.25 eV) were near the −0.32 and −0.27 that we derived from single boundaries' profiles (Mouhib 2024, whose own value from the peak is about −0.16, and Robson 2016). Co and Cr in Zr were too strong by 1.2 and 0.5 eV, against tracer diffusion's −0.07 and 0 (Corvalán Moya 2007), and the cause is unchecked. In an as-grown Ru film, which needn't be at equilibrium, one impurity that segregates in our calculation wasn't enriched at the boundaries (Wang and co-workers). Nothing checks the deepest site or the added volume, and the clean boundaries' energies, which the reports print, failed a check against hot metals, by threefold in W and Mo.", "properties": {"free energy of segregation to the boundaries": {"bar": "unchecked", "least_change_taken_as_resolved": "0.7 eV"}}, "failed": {"a clean boundary's energy": "an error in a change of 0.60 in the logarithm, against a bar of 0.30 and 0.50 for predicting no change"}}, "limits": "Three ordered boundaries stand for a polycrystal's. The sites fill independently, so solutes neither attract nor repel one another, beyond their own images 5 to 10 Å away. Whether the solute would dissolve or precipitate isn't tested. A site is set aside if the boundary rebuilds around it and stays so without the solute. In the small cell one grain can slide about 1 Å towards a solute. Such sites are kept, and their number is rough. A solute with no preference comes out near −0.05 eV, since the sites that are counted can make several monolayers. The boundaries in Ti, hcp Co and Au include twins or other boundaries of low energy, since some that are more general rebuild in the potential. r²SCAN in the DFT code gives hcp Co a fault of −75 mJ/m², against a measured 27 (Korner 1983), and magnetises Pd, which is held nonmagnetic here. The causes are unchecked. A solute with spin starts from one state in each cell, and no lower one is sought. In test cells of non-magnetic metals, of which only Cu's had a grain boundary, other starts lowered none by more than 0.13 eV, except Co in Au (0.7 eV). At the twist boundaries of Ti and hcp Co, the k-mesh lacks some of the cell's symmetry along its long axis, which the DFT code may warn of. The effect wasn't measured.", "values": [{"property": "volume that one dissolved atom adds", "value": 2.549, "unit": "Å³"}, {"property": "free energy of segregation to the boundaries", "value": -0.297, "unit": "eV"}, {"property": "segregation energy at the deepest site that was calculated", "value": -0.523, "unit": "eV"}], "free_energy_of_segregation_eV_by_kelvin": {"400": -0.297, "500": -0.299, "600": -0.302, "700": -0.306, "800": -0.311, "900": -0.317}, "report": "Co is fcc here, with a = 3.514 Å and a bulk modulus of 210 GPa, and is ferromagnetic, with 1.95 µB an atom.\nIn the grain, Mn (in place of one Co, 12 neighbours at 2.53 Å and the next at 3.50, +3.4 µB) changes the volume by +2.55 Å³, or +23% of one Co atom's. The learned potential PET-OMat relaxed that cell, and r²SCAN's forces on it were too small to ask for a further step.\nThe energy to move one Mn from the grain to each site, without vibrations, so that a negative one attracts it. The learned potential PET-OMat picked and first relaxed these sites, and r²SCAN in the DFT code relaxed them further wherever its forces asked for that. A site's number names a place in that clean boundary, and is the same for every solute in this metal. Its count can take in other sites that are nearly alike.\n  Σ5(210) tilt, clean 1.48 J/m² at 0 K:\n    -0.32 eV, counted as 7.2 sites/nm² (in place of one Co, 0.0 Å from site 3, 12 neighbours at 2.60–2.67 Å and the next at 3.43, +3.7 µB)\n    -0.25 eV, counted as 14.5 sites/nm² (in place of one Co, 0.3 Å from site 2, 11 neighbours at 2.45–2.84 Å and the next at 3.06, +3.6 µB)\n    +0.06 eV, counted as 14.5 sites/nm² (in place of one Co, 0.0 Å from site 5, 12 neighbours at 2.42–2.61 Å and the next at 3.42, +3.3 µB)\n  Σ5(310) tilt, clean 1.42 J/m² at 0 K:\n    -0.52 eV, counted as 5.1 sites/nm² (in place of one Co, 0.1 Å from site 2, 14 neighbours at 2.56–2.80 Å and the next at 3.47, +3.7 µB)\n    -0.09 eV, counted as 10.2 sites/nm² (in place of one Co, 0.1 Å from site 5, 12 neighbours at 2.39–2.91 Å and the next at 3.45, +3.4 µB)\n    -0.04 eV, counted as 10.2 sites/nm² (in place of one Co, 0.0 Å from site 8, with like sites only 2.43 Å apart, 12 neighbours at 2.46–2.61 Å and the next at 3.38, +3.4 µB)\n  Σ5(100) twist, clean 1.22 J/m² at 0 K:\n    -0.34 eV, counted as 6.5 sites/nm² (in place of one Co, with the grains slid, 12 neighbours at 2.58–2.63 Å and the next at 3.40, +3.6 µB)\n    +0.12 eV, counted as 19.4 sites/nm² (in place of one Co, 0.0 Å from site 6, with like sites only 2.45 Å apart, 12 neighbours at 2.45–2.59 Å and the next at 3.42, +3.3 µB)\nTo the three boundaries together, at 400 K and a quarter of a monolayer, the free energy of segregation is -0.30 eV. It would be -0.28 without the vibrations and thermal expansion, which are the learned potential's, on the structures that it relaxed.", "cells": [{"cell": "clean grain", "dft_version": "0.2.0", "k_mesh": [6, 6, 6], "energy_eV": -554207.6411889852, "stress_GPa": [[0.1289, 0.0, -0.0], [0.0, 0.1289, 0.0], [-0.0, 0.0, 0.1289]], "total_site_moment_bohr_magnetons": 210.28, "start_made_by": "the ideal lattice", "start_angstrom": {"symbols": ["Co", "Co", "Co", "Co", "Co", "Co", "Co", "Co", "Co", "Co", "Co", "Co", "Co", "Co", "Co", "Co", "Co", "Co", "Co", "Co", "Co", "Co", "Co", "Co", "Co", "Co", "Co", "Co", "Co", "Co", "Co", "Co", "Co", "Co", "Co", "Co", "Co", "Co", "Co", "Co", "Co", "Co", "Co", "Co", "Co", "Co", "Co", "Co", "Co", "Co", "Co", "Co", "Co", "Co", "Co", "Co", "Co", "Co", "Co", "Co", "Co", "Co", "Co", "Co", "Co", "Co", "Co", "Co", "Co", "Co", "Co", "Co", "Co", "Co", "Co", "Co", "Co", "Co", "Co", "Co", "Co", "Co", "Co", "Co", "Co", "Co", "Co", "Co", "Co", "Co", "Co", "Co", "Co", "Co", "Co", "Co", "Co", "Co", "Co", "Co", "Co", "Co", "Co", "Co", "Co", "Co", "Co", "Co"], "cell": [[10.5414, 0.0, 0.0], [0.0, 10.5414, 0.0], [0.0, 0.0, 10.5414]], "positions": [[0.0, 0.0, 0.0], [0.0, 1.7569, 1.7569], [1.7569, 0.0, 1.7569], [1.7569, 1.7569, 0.0], [0.0, 0.0, 3.5138], [0.0, 1.7569, 5.2707], [1.7569, 0.0, 5.2707], [1.7569, 1.7569, 3.5138], [0.0, 0.0, 7.0276], [0.0, 1.7569, 8.7845], [1.7569, 0.0, 8.7845], [1.7569, 1.7569, 7.0276], [0.0, 3.5138, 0.0], [0.0, 5.2707, 1.7569], [1.7569, 3.5138, 1.7569], [1.7569, 5.2707, 0.0], [0.0, 3.5138, 3.5138], [0.0, 5.2707, 5.2707], [1.7569, 3.5138, 5.2707], [1.7569, 5.2707, 3.5138], [0.0, 3.5138, 7.0276], [0.0, 5.2707, 8.7845], [1.7569, 3.5138, 8.7845], [1.7569, 5.2707, 7.0276], [0.0, 7.0276, 0.0], [0.0, 8.7845, 1.7569], [1.7569, 7.0276, 1.7569], [1.7569, 8.7845, 0.0], [0.0, 7.0276, 3.5138], [0.0, 8.7845, 5.2707], [1.7569, 7.0276, 5.2707], [1.7569, 8.7845, 3.5138], [0.0, 7.0276, 7.0276], [0.0, 8.7845, 8.7845], [1.7569, 7.0276, 8.7845], [1.7569, 8.7845, 7.0276], [3.5138, 0.0, 0.0], [3.5138, 1.7569, 1.7569], [5.2707, 0.0, 1.7569], [5.2707, 1.7569, 0.0], [3.5138, 0.0, 3.5138], [3.5138, 1.7569, 5.2707], [5.2707, 0.0, 5.2707], [5.2707, 1.7569, 3.5138], [3.5138, 0.0, 7.0276], [3.5138, 1.7569, 8.7845], [5.2707, 0.0, 8.7845], [5.2707, 1.7569, 7.0276], [3.5138, 3.5138, 0.0], [3.5138, 5.2707, 1.7569], [5.2707, 3.5138, 1.7569], [5.2707, 5.2707, 0.0], [3.5138, 3.5138, 3.5138], [3.5138, 5.2707, 5.2707], [5.2707, 3.5138, 5.2707], [5.2707, 5.2707, 3.5138], [3.5138, 3.5138, 7.0276], [3.5138, 5.2707, 8.7845], [5.2707, 3.5138, 8.7845], [5.2707, 5.2707, 7.0276], [3.5138, 7.0276, 0.0], [3.5138, 8.7845, 1.7569], [5.2707, 7.0276, 1.7569], [5.2707, 8.7845, 0.0], [3.5138, 7.0276, 3.5138], [3.5138, 8.7845, 5.2707], [5.2707, 7.0276, 5.2707], [5.2707, 8.7845, 3.5138], [3.5138, 7.0276, 7.0276], [3.5138, 8.7845, 8.7845], [5.2707, 7.0276, 8.7845], [5.2707, 8.7845, 7.0276], [7.0276, 0.0, 0.0], [7.0276, 1.7569, 1.7569], [8.7845, 0.0, 1.7569], [8.7845, 1.7569, 0.0], [7.0276, 0.0, 3.5138], [7.0276, 1.7569, 5.2707], [8.7845, 0.0, 5.2707], [8.7845, 1.7569, 3.5138], [7.0276, 0.0, 7.0276], [7.0276, 1.7569, 8.7845], [8.7845, 0.0, 8.7845], [8.7845, 1.7569, 7.0276], [7.0276, 3.5138, 0.0], [7.0276, 5.2707, 1.7569], [8.7845, 3.5138, 1.7569], [8.7845, 5.2707, 0.0], [7.0276, 3.5138, 3.5138], [7.0276, 5.2707, 5.2707], [8.7845, 3.5138, 5.2707], [8.7845, 5.2707, 3.5138], [7.0276, 3.5138, 7.0276], [7.0276, 5.2707, 8.7845], [8.7845, 3.5138, 8.7845], [8.7845, 5.2707, 7.0276], [7.0276, 7.0276, 0.0], [7.0276, 8.7845, 1.7569], [8.7845, 7.0276, 1.7569], [8.7845, 8.7845, 0.0], [7.0276, 7.0276, 3.5138], [7.0276, 8.7845, 5.2707], [8.7845, 7.0276, 5.2707], [8.7845, 8.7845, 3.5138], [7.0276, 7.0276, 7.0276], [7.0276, 8.7845, 8.7845], [8.7845, 7.0276, 8.7845], [8.7845, 8.7845, 7.0276]]}, "relaxed_by_dft_angstrom": {"symbols": ["Co", "Co", "Co", "Co", "Co", "Co", "Co", "Co", "Co", "Co", "Co", "Co", "Co", "Co", "Co", "Co", "Co", "Co", "Co", "Co", "Co", "Co", "Co", "Co", "Co", "Co", "Co", "Co", "Co", "Co", "Co", "Co", "Co", "Co", "Co", "Co", "Co", "Co", "Co", "Co", "Co", "Co", "Co", "Co", "Co", "Co", "Co", "Co", "Co", "Co", "Co", "Co", "Co", "Co", "Co", "Co", "Co", "Co", "Co", "Co", "Co", "Co", "Co", "Co", "Co", "Co", "Co", "Co", "Co", "Co", "Co", "Co", "Co", "Co", "Co", "Co", "Co", "Co", "Co", "Co", "Co", "Co", "Co", "Co", "Co", "Co", "Co", "Co", "Co", "Co", "Co", "Co", "Co", "Co", "Co", "Co", "Co", "Co", "Co", "Co", "Co", "Co", "Co", "Co", "Co", "Co", "Co", "Co"], "cell": [[10.5414, 0.0, 0.0], [0.0, 10.5414, 0.0], [0.0, 0.0, 10.5414]], "positions": [[0.0, 0.0, 0.0], [0.0, 1.7569, 1.7569], [1.7569, 0.0, 1.7569], [1.7569, 1.7569, 0.0], [0.0, 0.0, 3.5138], [0.0, 1.7569, 5.2707], [1.7569, 0.0, 5.2707], [1.7569, 1.7569, 3.5138], [0.0, 0.0, 7.0276], [0.0, 1.7569, 8.7845], [1.7569, 0.0, 8.7845], [1.7569, 1.7569, 7.0276], [0.0, 3.5138, 0.0], [0.0, 5.2707, 1.7569], [1.7569, 3.5138, 1.7569], [1.7569, 5.2707, 0.0], [0.0, 3.5138, 3.5138], [0.0, 5.2707, 5.2707], [1.7569, 3.5138, 5.2707], [1.7569, 5.2707, 3.5138], [0.0, 3.5138, 7.0276], [0.0, 5.2707, 8.7845], [1.7569, 3.5138, 8.7845], [1.7569, 5.2707, 7.0276], [0.0, 7.0276, 0.0], [0.0, 8.7845, 1.7569], [1.7569, 7.0276, 1.7569], [1.7569, 8.7845, 0.0], [0.0, 7.0276, 3.5138], [0.0, 8.7845, 5.2707], [1.7569, 7.0276, 5.2707], [1.7569, 8.7845, 3.5138], [0.0, 7.0276, 7.0276], [0.0, 8.7845, 8.7845], [1.7569, 7.0276, 8.7845], [1.7569, 8.7845, 7.0276], [3.5138, 0.0, 0.0], [3.5138, 1.7569, 1.7569], [5.2707, 0.0, 1.7569], [5.2707, 1.7569, 0.0], [3.5138, 0.0, 3.5138], [3.5138, 1.7569, 5.2707], [5.2707, 0.0, 5.2707], [5.2707, 1.7569, 3.5138], [3.5138, 0.0, 7.0276], [3.5138, 1.7569, 8.7845], [5.2707, 0.0, 8.7845], [5.2707, 1.7569, 7.0276], [3.5138, 3.5138, 0.0], [3.5138, 5.2707, 1.7569], [5.2707, 3.5138, 1.7569], [5.2707, 5.2707, 0.0], [3.5138, 3.5138, 3.5138], [3.5138, 5.2707, 5.2707], [5.2707, 3.5138, 5.2707], [5.2707, 5.2707, 3.5138], [3.5138, 3.5138, 7.0276], [3.5138, 5.2707, 8.7845], [5.2707, 3.5138, 8.7845], [5.2707, 5.2707, 7.0276], [3.5138, 7.0276, 0.0], [3.5138, 8.7845, 1.7569], [5.2707, 7.0276, 1.7569], [5.2707, 8.7845, 0.0], [3.5138, 7.0276, 3.5138], [3.5138, 8.7845, 5.2707], [5.2707, 7.0276, 5.2707], [5.2707, 8.7845, 3.5138], [3.5138, 7.0276, 7.0276], [3.5138, 8.7845, 8.7845], [5.2707, 7.0276, 8.7845], [5.2707, 8.7845, 7.0276], [7.0276, 0.0, 0.0], [7.0276, 1.7569, 1.7569], [8.7845, 0.0, 1.7569], [8.7845, 1.7569, 0.0], [7.0276, 0.0, 3.5138], [7.0276, 1.7569, 5.2707], [8.7845, 0.0, 5.2707], [8.7845, 1.7569, 3.5138], [7.0276, 0.0, 7.0276], [7.0276, 1.7569, 8.7845], [8.7845, 0.0, 8.7845], [8.7845, 1.7569, 7.0276], [7.0276, 3.5138, 0.0], [7.0276, 5.2707, 1.7569], [8.7845, 3.5138, 1.7569], [8.7845, 5.2707, 0.0], [7.0276, 3.5138, 3.5138], [7.0276, 5.2707, 5.2707], [8.7845, 3.5138, 5.2707], [8.7845, 5.2707, 3.5138], [7.0276, 3.5138, 7.0276], [7.0276, 5.2707, 8.7845], [8.7845, 3.5138, 8.7845], [8.7845, 5.2707, 7.0276], [7.0276, 7.0276, 0.0], [7.0276, 8.7845, 1.7569], [8.7845, 7.0276, 1.7569], [8.7845, 8.7845, 0.0], [7.0276, 7.0276, 3.5138], [7.0276, 8.7845, 5.2707], [8.7845, 7.0276, 5.2707], [8.7845, 8.7845, 3.5138], [7.0276, 7.0276, 7.0276], [7.0276, 8.7845, 8.7845], [8.7845, 7.0276, 8.7845], [8.7845, 8.7845, 7.0276]]}}, {"cell": "grain with one Mn", "site": "in place of one Co, 12 neighbours at 2.53 Å and the next at 3.50, +3.4 µB", "energy_from_the_grain_eV": 0.0, "dft_version": "0.2.0", "k_mesh": [6, 6, 6], "energy_eV": -552980.1526736689, "stress_GPa": [[-0.3278, 0.0, -0.0], [0.0, -0.3278, -0.0], [-0.0, -0.0, -0.3278]], "total_site_moment_bohr_magnetons": 211.52, "start_made_by": "relaxation in the learned potential PET-OMat", "start_angstrom": {"symbols": ["Mn", "Co", "Co", "Co", "Co", "Co", "Co", "Co", "Co", "Co", "Co", "Co", "Co", "Co", "Co", "Co", "Co", "Co", "Co", "Co", "Co", "Co", "Co", "Co", "Co", "Co", "Co", "Co", "Co", "Co", "Co", "Co", "Co", "Co", "Co", "Co", "Co", "Co", "Co", "Co", "Co", "Co", "Co", "Co", "Co", "Co", "Co", "Co", "Co", "Co", "Co", "Co", "Co", "Co", "Co", "Co", "Co", "Co", "Co", "Co", "Co", "Co", "Co", "Co", "Co", "Co", "Co", "Co", "Co", "Co", "Co", "Co", "Co", "Co", "Co", "Co", "Co", "Co", "Co", "Co", "Co", "Co", "Co", "Co", "Co", "Co", "Co", "Co", "Co", "Co", "Co", "Co", "Co", "Co", "Co", "Co", "Co", "Co", "Co", "Co", "Co", "Co", "Co", "Co", "Co", "Co", "Co", "Co"], "cell": [[10.5414, 0.0, 0.0], [0.0, 10.5414, 0.0], [0.0, 0.0, 10.5414]], "positions": [[0.001141, 0.002503, 0.005775], [0.001141, 1.78854, 1.791812], [1.787178, 0.002503, 1.791812], [1.787178, 1.78854, 0.005775], [0.001141, 0.002503, 3.504214], [0.001141, 1.757145, 5.276475], [1.755784, 0.002503, 5.276475], [1.762146, 1.763508, 3.522807], [0.001141, 0.002503, 7.048736], [0.001141, 1.78854, 8.761138], [1.787178, 0.002503, 8.761138], [1.762146, 1.763508, 7.030143], [0.001141, 3.500942, 0.005775], [0.001141, 5.273203, 1.760417], [1.762146, 3.519535, 1.76678], [1.755784, 5.273203, 0.005775], [0.001141, 3.517966, 3.521238], [0.001141, 5.273203, 5.276475], [1.758549, 3.518922, 5.276475], [1.758549, 5.273203, 3.522194], [0.001141, 3.517966, 7.031712], [0.001141, 5.273203, 8.792533], [1.762146, 3.519535, 8.78617], [1.758549, 5.273203, 7.030756], [0.001141, 7.045464, 0.005775], [0.001141, 8.757866, 1.791812], [1.762146, 7.026871, 1.76678], [1.787178, 8.757866, 0.005775], [0.001141, 7.02844, 3.521238], [0.001141, 8.789261, 5.276475], [1.758549, 7.027484, 5.276475], [1.762146, 8.782898, 3.522807], [0.001141, 7.02844, 7.031712], [0.001141, 8.757866, 8.761138], [1.762146, 7.026871, 8.78617], [1.762146, 8.782898, 7.030143], [3.499581, 0.002503, 0.005775], [3.518174, 1.763508, 1.76678], [5.271841, 0.002503, 1.760417], [5.271841, 1.757145, 0.005775], [3.516604, 0.002503, 3.521238], [3.51756, 1.759911, 5.276475], [5.271841, 0.002503, 5.276475], [5.271841, 1.759911, 3.522194], [3.516604, 0.002503, 7.031712], [3.518174, 1.763508, 8.78617], [5.271841, 0.002503, 8.792533], [5.271841, 1.759911, 7.030756], [3.516604, 3.517966, 0.005775], [3.51756, 5.273203, 1.763183], [5.271841, 3.518922, 1.763183], [5.271841, 5.273203, 0.005775], [3.517328, 3.51869, 3.521961], [3.515832, 5.273203, 5.276475], [5.271841, 3.517194, 5.276475], [5.271841, 5.273203, 3.520466], [3.517328, 3.51869, 7.030989], [3.51756, 5.273203, 8.789767], [5.271841, 3.518922, 8.789767], [5.271841, 5.273203, 7.032484], [3.516604, 7.02844, 0.005775], [3.518174, 8.782898, 1.76678], [5.271841, 7.027484, 1.763183], [5.271841, 8.789261, 0.005775], [3.517328, 7.027717, 3.521961], [3.51756, 8.786495, 5.276475], [5.271841, 7.029213, 5.276475], [5.271841, 8.786495, 3.522194], [3.517328, 7.027717, 7.030989], [3.518174, 8.782898, 8.78617], [5.271841, 7.027484, 8.789767], [5.271841, 8.786495, 7.030756], [7.044102, 0.002503, 0.005775], [7.025509, 1.763508, 1.76678], [8.756505, 0.002503, 1.791812], [8.756505, 1.78854, 0.005775], [7.027079, 0.002503, 3.521238], [7.026123, 1.759911, 5.276475], [8.787899, 0.002503, 5.276475], [8.781537, 1.763508, 3.522807], [7.027079, 0.002503, 7.031712], [7.025509, 1.763508, 8.78617], [8.756505, 0.002503, 8.761138], [8.781537, 1.763508, 7.030143], [7.027079, 3.517966, 0.005775], [7.026123, 5.273203, 1.763183], [8.781537, 3.519535, 1.76678], [8.787899, 5.273203, 0.005775], [7.026355, 3.51869, 3.521961], [7.027851, 5.273203, 5.276475], [8.785134, 3.518922, 5.276475], [8.785134, 5.273203, 3.522194], [7.026355, 3.51869, 7.030989], [7.026123, 5.273203, 8.789767], [8.781537, 3.519535, 8.78617], [8.785134, 5.273203, 7.030756], [7.027079, 7.02844, 0.005775], [7.025509, 8.782898, 1.76678], [8.781537, 7.026871, 1.76678], [8.756505, 8.757866, 0.005775], [7.026355, 7.027717, 3.521961], [7.026123, 8.786495, 5.276475], [8.785134, 7.027484, 5.276475], [8.781537, 8.782898, 3.522807], [7.026355, 7.027717, 7.030989], [7.025509, 8.782898, 8.78617], [8.781537, 7.026871, 8.78617], [8.781537, 8.782898, 7.030143]]}, "relaxed_by_dft_angstrom": {"symbols": ["Mn", "Co", "Co", "Co", "Co", "Co", "Co", "Co", "Co", "Co", "Co", "Co", "Co", "Co", "Co", "Co", "Co", "Co", "Co", "Co", "Co", "Co", "Co", "Co", "Co", "Co", "Co", "Co", "Co", "Co", "Co", "Co", "Co", "Co", "Co", "Co", "Co", "Co", "Co", "Co", "Co", "Co", "Co", "Co", "Co", "Co", "Co", "Co", "Co", "Co", "Co", "Co", "Co", "Co", "Co", "Co", "Co", "Co", "Co", "Co", "Co", "Co", "Co", "Co", "Co", "Co", "Co", "Co", "Co", "Co", "Co", "Co", "Co", "Co", "Co", "Co", "Co", "Co", "Co", "Co", "Co", "Co", "Co", "Co", "Co", "Co", "Co", "Co", "Co", "Co", "Co", "Co", "Co", "Co", "Co", "Co", "Co", "Co", "Co", "Co", "Co", "Co", "Co", "Co", "Co", "Co", "Co", "Co"], "cell": [[10.5414, 0.0, 0.0], [0.0, 10.5414, 0.0], [0.0, 0.0, 10.5414]], "positions": [[0.001141, 0.002503, 0.005775], [0.001141, 1.78854, 1.791812], [1.787178, 0.002503, 1.791812], [1.787178, 1.78854, 0.005775], [0.001141, 0.002503, 3.504214], [0.001141, 1.757145, 5.276475], [1.755784, 0.002503, 5.276475], [1.762146, 1.763508, 3.522807], [0.001141, 0.002503, 7.048736], [0.001141, 1.78854, 8.761138], [1.787178, 0.002503, 8.761138], [1.762146, 1.763508, 7.030143], [0.001141, 3.500942, 0.005775], [0.001141, 5.273203, 1.760417], [1.762146, 3.519535, 1.76678], [1.755784, 5.273203, 0.005775], [0.001141, 3.517966, 3.521238], [0.001141, 5.273203, 5.276475], [1.758549, 3.518922, 5.276475], [1.758549, 5.273203, 3.522194], [0.001141, 3.517966, 7.031712], [0.001141, 5.273203, 8.792533], [1.762146, 3.519535, 8.78617], [1.758549, 5.273203, 7.030756], [0.001141, 7.045464, 0.005775], [0.001141, 8.757866, 1.791812], [1.762146, 7.026871, 1.76678], [1.787178, 8.757866, 0.005775], [0.001141, 7.02844, 3.521238], [0.001141, 8.789261, 5.276475], [1.758549, 7.027484, 5.276475], [1.762146, 8.782898, 3.522807], [0.001141, 7.02844, 7.031712], [0.001141, 8.757866, 8.761138], [1.762146, 7.026871, 8.78617], [1.762146, 8.782898, 7.030143], [3.499581, 0.002503, 0.005775], [3.518174, 1.763508, 1.76678], [5.271841, 0.002503, 1.760417], [5.271841, 1.757145, 0.005775], [3.516604, 0.002503, 3.521238], [3.51756, 1.759911, 5.276475], [5.271841, 0.002503, 5.276475], [5.271841, 1.759911, 3.522194], [3.516604, 0.002503, 7.031712], [3.518174, 1.763508, 8.78617], [5.271841, 0.002503, 8.792533], [5.271841, 1.759911, 7.030756], [3.516604, 3.517966, 0.005775], [3.51756, 5.273203, 1.763183], [5.271841, 3.518922, 1.763183], [5.271841, 5.273203, 0.005775], [3.517328, 3.518689, 3.521961], [3.515832, 5.273203, 5.276475], [5.271841, 3.517194, 5.276475], [5.271841, 5.273203, 3.520466], [3.517328, 3.518689, 7.030989], [3.51756, 5.273203, 8.789767], [5.271841, 3.518922, 8.789767], [5.271841, 5.273203, 7.032484], [3.516604, 7.02844, 0.005775], [3.518174, 8.782898, 1.76678], [5.271841, 7.027484, 1.763183], [5.271841, 8.789261, 0.005775], [3.517328, 7.027717, 3.521961], [3.51756, 8.786495, 5.276475], [5.271841, 7.029212, 5.276475], [5.271841, 8.786495, 3.522194], [3.517328, 7.027717, 7.030989], [3.518174, 8.782898, 8.78617], [5.271841, 7.027484, 8.789767], [5.271841, 8.786495, 7.030756], [7.044102, 0.002503, 0.005775], [7.025509, 1.763508, 1.76678], [8.756504, 0.002503, 1.791812], [8.756504, 1.78854, 0.005775], [7.027078, 0.002503, 3.521238], [7.026122, 1.759911, 5.276475], [8.787899, 0.002503, 5.276475], [8.781536, 1.763508, 3.522807], [7.027078, 0.002503, 7.031712], [7.025509, 1.763508, 8.78617], [8.756504, 0.002503, 8.761138], [8.781536, 1.763508, 7.030143], [7.027078, 3.517966, 0.005775], [7.026122, 5.273203, 1.763183], [8.781536, 3.519535, 1.76678], [8.787899, 5.273203, 0.005775], [7.026355, 3.518689, 3.521961], [7.027851, 5.273203, 5.276475], [8.785134, 3.518922, 5.276475], [8.785134, 5.273203, 3.522194], [7.026355, 3.518689, 7.030989], [7.026122, 5.273203, 8.789767], [8.781536, 3.519535, 8.78617], [8.785134, 5.273203, 7.030756], [7.027078, 7.02844, 0.005775], [7.025509, 8.782898, 1.76678], [8.781536, 7.026871, 1.76678], [8.756504, 8.757866, 0.005775], [7.026355, 7.027717, 3.521961], [7.026122, 8.786495, 5.276475], [8.785134, 7.027484, 5.276475], [8.781536, 8.782898, 3.522807], [7.026355, 7.027717, 7.030989], [7.025509, 8.782898, 8.78617], [8.781536, 7.026871, 8.78617], [8.781536, 8.782898, 7.030143]]}}, {"cell": "clean Σ5(210) tilt boundary", "dft_version": "0.2.0", "k_mesh": [5, 4, 2], "energy_eV": -451566.4246210194, "stress_GPa": [[1.6314, -0.0106, 0.0351], [-0.0106, 3.216, 0.0229], [0.0351, 0.0229, 0.1059]], "total_site_moment_bohr_magnetons": 171.86, "start_made_by": "relaxation in the learned potential PET-OMat", "start_angstrom": {"symbols": ["Co", "Co", "Co", "Co", "Co", "Co", "Co", "Co", "Co", "Co", "Co", "Co", "Co", "Co", "Co", "Co", "Co", "Co", "Co", "Co", "Co", "Co", "Co", "Co", "Co", "Co", "Co", "Co", "Co", "Co", "Co", "Co", "Co", "Co", "Co", "Co", "Co", "Co", "Co", "Co", "Co", "Co", "Co", "Co", "Co", "Co", "Co", "Co", "Co", "Co", "Co", "Co", "Co", "Co", "Co", "Co", "Co", "Co", "Co", "Co", "Co", "Co", "Co", "Co", "Co", "Co", "Co", "Co", "Co", "Co", "Co", "Co", "Co", "Co", "Co", "Co", "Co", "Co", "Co", "Co", "Co", "Co", "Co", "Co", "Co", "Co", "Co", "Co"], "cell": [[7.0276, 0.0, 0.0], [0.0, 7.857096, -0.0], [-1.7569, -0.78571, 17.805987]], "positions": [[1.753147, 3.133728, 14.070207], [3.510207, 4.693011, 14.590036], [1.753363, 6.259583, 15.442981], [1.753302, 3.944539, 16.295298], [3.510115, 5.486709, 17.005949], [5.267083, -0.78548, 17.817278], [1.753352, 1.585137, 0.82262], [3.510165, 3.127307, 1.533271], [3.510104, 0.812263, 2.385587], [1.75326, 2.378835, 3.238532], [3.510319, 3.938118, 3.758361], [1.752694, 5.520577, 12.975297], [1.753119, 3.137698, 11.877654], [3.509909, 4.696283, 11.354159], [3.509965, 2.325697, 10.513047], [1.753144, 3.947771, 9.649158], [1.753283, 1.571649, 8.914284], [3.510322, 3.124075, 8.17941], [1.753502, 4.74615, 7.315522], [1.753558, 2.375563, 6.474409], [3.510348, 3.934149, 5.950914], [3.510773, 1.551269, 4.853271], [3.510047, 7.062276, 14.070207], [5.267107, 0.764463, 14.590036], [3.510263, 2.331036, 15.442981], [3.510202, 0.015991, 16.295298], [5.267015, 1.558161, 17.005949], [-0.003617, 3.143068, 17.817278], [3.510252, 5.513685, 0.82262], [5.267065, 7.055855, 1.533271], [5.267004, 4.740811, 2.385587], [3.51016, 6.307383, 3.238532], [5.267219, 0.00957, 3.758361], [3.509594, 1.59203, 12.975297], [3.510019, 7.066245, 11.877654], [5.266809, 0.767735, 11.354159], [5.266865, 6.254244, 10.513047], [3.510044, 0.019223, 9.649158], [3.510183, 5.500197, 8.914284], [5.267222, 7.052623, 8.17941], [3.510402, 0.817602, 7.315522], [3.510458, 6.304111, 6.474409], [5.267248, 0.005601, 5.950914], [5.267673, 5.479817, 4.853271], [5.266947, 3.133728, 14.070207], [-0.003593, 4.693011, 14.590036], [5.267163, 6.259583, 15.442981], [5.267102, 3.944539, 16.295298], [-0.003685, 5.486709, 17.005949], [1.753283, -0.78548, 17.817278], [5.267152, 1.585137, 0.82262], [-0.003635, 3.127307, 1.533271], [-0.003696, 0.812263, 2.385587], [5.26706, 2.378835, 3.238532], [-0.003481, 3.938118, 3.758361], [5.266494, 5.520577, 12.975297], [5.266919, 3.137698, 11.877654], [-0.003891, 4.696283, 11.354159], [-0.003835, 2.325697, 10.513047], [5.266944, 3.947771, 9.649158], [5.267083, 1.571649, 8.914284], [-0.003478, 3.124075, 8.17941], [5.267302, 4.74615, 7.315522], [5.267358, 2.375563, 6.474409], [-0.003452, 3.934149, 5.950914], [-0.003027, 1.551269, 4.853271], [-0.003753, 7.062276, 14.070207], [1.753307, 0.764463, 14.590036], [-0.003537, 2.331036, 15.442981], [-0.003598, 0.015991, 16.295298], [1.753215, 1.558161, 17.005949], [3.510183, 3.143068, 17.817278], [-0.003548, 5.513685, 0.82262], [1.753265, 7.055855, 1.533271], [1.753204, 4.740811, 2.385587], [-0.00364, 6.307383, 3.238532], [1.753419, 0.00957, 3.758361], [-0.004206, 1.59203, 12.975297], [-0.003781, 7.066245, 11.877654], [1.753009, 0.767735, 11.354159], [1.753065, 6.254244, 10.513047], [-0.003756, 0.019223, 9.649158], [-0.003617, 5.500197, 8.914284], [1.753422, 7.052623, 8.17941], [-0.003398, 0.817602, 7.315522], [-0.003342, 6.304111, 6.474409], [1.753448, 0.005601, 5.950914], [1.753873, 5.479817, 4.853271]]}, "relaxed_by_dft_angstrom": {"symbols": ["Co", "Co", "Co", "Co", "Co", "Co", "Co", "Co", "Co", "Co", "Co", "Co", "Co", "Co", "Co", "Co", "Co", "Co", "Co", "Co", "Co", "Co", "Co", "Co", "Co", "Co", "Co", "Co", "Co", "Co", "Co", "Co", "Co", "Co", "Co", "Co", "Co", "Co", "Co", "Co", "Co", "Co", "Co", "Co", "Co", "Co", "Co", "Co", "Co", "Co", "Co", "Co", "Co", "Co", "Co", "Co", "Co", "Co", "Co", "Co", "Co", "Co", "Co", "Co", "Co", "Co", "Co", "Co", "Co", "Co", "Co", "Co", "Co", "Co", "Co", "Co", "Co", "Co", "Co", "Co", "Co", "Co", "Co", "Co", "Co", "Co", "Co", "Co"], "cell": [[7.0276, 0.0, 0.0], [0.0, 7.857096, 0.0], [-1.7569, -0.78571, 17.805987]], "positions": [[1.753403, 3.126752, 14.063715], [3.510309, 4.68473, 14.605615], [1.753304, 6.254845, 15.459917], [1.75337, 3.94184, 16.287407], [3.510266, 5.491234, 17.007361], [5.267083, -0.78548, 17.817278], [1.753201, 1.580612, 0.821207], [3.510097, 3.130007, 1.541161], [3.510163, 0.817001, 2.368651], [1.753158, 2.387116, 3.222953], [3.510063, 3.945094, 3.764853], [1.753025, 5.52484, 12.976732], [1.752983, 3.131037, 11.879602], [3.509924, 4.687573, 11.351225], [3.509956, 2.321942, 10.498071], [1.753191, 3.946679, 9.653115], [1.753283, 1.571649, 8.914284], [3.510276, 3.125167, 8.175454], [1.753511, 4.749904, 7.330497], [1.753543, 2.384273, 6.477343], [3.510484, 3.940809, 5.948966], [3.510442, 1.547006, 4.851836], [3.510303, 7.0553, 14.063715], [5.267209, 0.756182, 14.605615], [3.510204, 2.326297, 15.459917], [3.51027, 0.013292, 16.287407], [5.267166, 1.562686, 17.007361], [-0.003617, 3.143068, 17.817278], [3.510101, 5.50916, 0.821207], [5.266997, 7.058555, 1.541161], [5.267063, 4.745549, 2.368651], [3.510058, 6.315664, 3.222953], [5.266963, 0.016546, 3.764853], [3.509925, 1.596292, 12.976732], [3.509883, 7.059585, 11.879602], [5.266824, 0.759025, 11.351225], [5.266856, 6.25049, 10.498071], [3.510091, 0.018131, 9.653115], [3.510183, 5.500197, 8.914284], [5.267176, 7.053715, 8.175454], [3.510411, 0.821356, 7.330497], [3.510443, 6.312821, 6.477343], [5.267384, 0.012261, 5.948966], [5.267342, 5.475554, 4.851836], [5.267203, 3.126752, 14.063715], [-0.003491, 4.68473, 14.605615], [5.267104, 6.254845, 15.459917], [5.26717, 3.94184, 16.287407], [-0.003534, 5.491234, 17.007361], [1.753283, -0.78548, 17.817278], [5.267001, 1.580612, 0.821207], [-0.003703, 3.130007, 1.541161], [-0.003637, 0.817001, 2.368651], [5.266958, 2.387116, 3.222953], [-0.003737, 3.945094, 3.764853], [5.266825, 5.52484, 12.976732], [5.266783, 3.131037, 11.879602], [-0.003876, 4.687573, 11.351225], [-0.003844, 2.321942, 10.498071], [5.266991, 3.946679, 9.653115], [5.267083, 1.571649, 8.914284], [-0.003524, 3.125167, 8.175454], [5.267311, 4.749904, 7.330497], [5.267343, 2.384273, 6.477343], [-0.003316, 3.940809, 5.948966], [-0.003358, 1.547006, 4.851836], [-0.003497, 7.0553, 14.063715], [1.753409, 0.756182, 14.605615], [-0.003596, 2.326297, 15.459917], [-0.00353, 0.013292, 16.287407], [1.753366, 1.562686, 17.007361], [3.510183, 3.143068, 17.817278], [-0.003699, 5.50916, 0.821207], [1.753197, 7.058555, 1.541161], [1.753263, 4.745549, 2.368651], [-0.003742, 6.315664, 3.222953], [1.753163, 0.016546, 3.764853], [-0.003875, 1.596292, 12.976732], [-0.003917, 7.059585, 11.879602], [1.753024, 0.759025, 11.351225], [1.753056, 6.25049, 10.498071], [-0.003709, 0.018131, 9.653115], [-0.003617, 5.500197, 8.914284], [1.753376, 7.053715, 8.175454], [-0.003389, 0.821356, 7.330497], [-0.003357, 6.312821, 6.477343], [1.753584, 0.012261, 5.948966], [1.753542, 5.475554, 4.851836]]}}, {"cell": "Σ5(210) tilt boundary with one Mn", "site": "in place of one Co, 0.0 Å from site 3, 12 neighbours at 2.60–2.67 Å and the next at 3.43, +3.7 µB", "energy_from_the_grain_eV": -0.315, "dft_version": "0.2.0", "k_mesh": [5, 4, 2], "energy_eV": -450339.24338221946, "stress_GPa": [[0.861, -0.0089, 0.0361], [-0.0089, 2.6479, 0.0074], [0.0361, 0.0074, -0.855]], "total_site_moment_bohr_magnetons": 173.31, "start_made_by": "relaxation in the learned potential PET-OMat", "start_angstrom": {"symbols": ["Co", "Co", "Co", "Co", "Co", "Co", "Co", "Co", "Co", "Co", "Co", "Co", "Co", "Co", "Co", "Co", "Co", "Co", "Co", "Co", "Co", "Co", "Co", "Co", "Co", "Co", "Co", "Co", "Co", "Co", "Co", "Co", "Co", "Co", "Co", "Co", "Co", "Co", "Co", "Co", "Co", "Co", "Co", "Co", "Co", "Co", "Co", "Co", "Co", "Co", "Co", "Co", "Co", "Co", "Co", "Co", "Co", "Co", "Co", "Co", "Co", "Co", "Co", "Co", "Co", "Co", "Co", "Co", "Co", "Co", "Co", "Co", "Co", "Co", "Co", "Co", "Co", "Mn", "Co", "Co", "Co", "Co", "Co", "Co", "Co", "Co", "Co", "Co"], "cell": [[7.0276, 0.0, 0.0], [0.0, 7.857096, 0.0], [-1.7569, -0.78571, 17.805987]], "positions": [[1.778116, 3.134067, 14.069754], [3.509826, 4.688761, 14.639298], [1.753707, 6.247751, 15.471532], [1.753412, 3.941711, 16.307369], [3.509753, 5.491268, 17.025904], [5.270334, -0.78812, 17.828871], [1.752836, 1.578977, 0.832684], [3.508757, 3.130581, 1.556689], [3.50959, 0.818327, 2.376958], [1.752846, 2.389925, 3.232909], [3.510075, 3.950264, 3.771839], [1.76318, 5.519277, 12.981806], [1.778157, 3.141392, 11.885757], [3.509273, 4.696781, 11.327847], [3.510341, 2.335432, 10.475825], [1.753867, 3.953684, 9.646106], [1.754833, 1.582673, 8.899161], [3.510363, 3.134907, 8.166158], [1.75196, 4.758206, 7.331697], [1.753275, 2.394681, 6.466532], [3.510926, 3.95424, 5.950942], [3.510628, 1.551604, 4.853769], [3.511116, 7.043987, 14.068534], [5.235323, 0.747836, 14.673491], [3.509948, 2.333773, 15.495143], [3.509442, 0.00863, 16.300556], [5.265492, 1.564051, 17.031106], [-0.003929, 3.140666, 17.83046], [3.508119, 5.509228, 0.834127], [5.266701, 7.05991, 1.55098], [5.266817, 4.749348, 2.38077], [3.509866, 6.319845, 3.232745], [5.266673, 0.020584, 3.771307], [3.511535, 1.580896, 12.980681], [3.510688, 7.054495, 11.885554], [5.237267, 0.756889, 11.29101], [5.266301, 6.249717, 10.498466], [3.510047, 0.02211, 9.65037], [3.510422, 5.509596, 8.90725], [5.272577, 7.059242, 8.176792], [3.510526, 0.82821, 7.328096], [3.51019, 6.322792, 6.479554], [5.268484, 0.01953, 5.953329], [5.267721, 5.483272, 4.856894], [5.241878, 3.134469, 14.069776], [-0.003963, 4.670011, 14.601862], [5.266318, 6.247476, 15.472569], [5.266503, 3.941673, 16.307238], [-0.00361, 5.490025, 17.014412], [1.749303, -0.788182, 17.829], [5.266763, 1.578701, 0.834984], [-0.002976, 3.130658, 1.556469], [-0.003395, 0.818302, 2.377239], [5.266722, 2.390668, 3.233348], [-0.003873, 3.950313, 3.771441], [5.256539, 5.518624, 12.981986], [5.242155, 3.142977, 11.885717], [-0.003953, 4.678006, 11.36491], [-0.003773, 2.349396, 10.466901], [5.266765, 3.953516, 9.645726], [5.265944, 1.582787, 8.898829], [-0.003184, 3.132204, 8.171987], [5.269245, 4.758141, 7.331564], [5.266933, 2.394693, 6.466698], [-0.002866, 3.951319, 5.950228], [-0.003174, 1.550968, 4.854087], [-0.004345, 7.0323, 14.071436], [1.785175, 0.747544, 14.671799], [-0.003704, 2.347396, 15.504725], [-0.003478, 0.017472, 16.289812], [1.754585, 1.564415, 17.031113], [3.509877, 3.144372, 17.839136], [-0.002307, 5.509305, 0.833968], [1.752787, 7.058238, 1.550279], [1.753011, 4.748832, 2.382292], [-0.004095, 6.320213, 3.233049], [1.753426, 0.019838, 3.771355], [-0.005369, 1.591684, 12.981801], [-0.003528, 7.039985, 11.883983], [1.78241, 0.756735, 11.291731], [1.754166, 6.250154, 10.498028], [-0.003501, 0.030302, 9.661748], [-0.003375, 5.506445, 8.920451], [1.748494, 7.059381, 8.176721], [-0.003158, 0.82964, 7.3301], [-0.003691, 6.320609, 6.480373], [1.753348, 0.019553, 5.953345], [1.75345, 5.483311, 4.857339]]}, "relaxed_by_dft_angstrom": {"symbols": ["Co", "Co", "Co", "Co", "Co", "Co", "Co", "Co", "Co", "Co", "Co", "Co", "Co", "Co", "Co", "Co", "Co", "Co", "Co", "Co", "Co", "Co", "Co", "Co", "Co", "Co", "Co", "Co", "Co", "Co", "Co", "Co", "Co", "Co", "Co", "Co", "Co", "Co", "Co", "Co", "Co", "Co", "Co", "Co", "Co", "Co", "Co", "Co", "Co", "Co", "Co", "Co", "Co", "Co", "Co", "Co", "Co", "Co", "Co", "Co", "Co", "Co", "Co", "Co", "Co", "Co", "Co", "Co", "Co", "Co", "Co", "Co", "Co", "Co", "Co", "Co", "Co", "Mn", "Co", "Co", "Co", "Co", "Co", "Co", "Co", "Co", "Co", "Co"], "cell": [[7.0276, 0.0, 0.0], [0.0, 7.857096, 0.0], [-1.7569, -0.78571, 17.805987]], "positions": [[1.806152, 3.142991, 14.07256], [3.510319, 4.699031, 14.662137], [1.748249, 6.243118, 15.47837], [1.748721, 3.935997, 16.316739], [3.510114, 5.484704, 17.028978], [5.270664, -0.788816, 17.831883], [1.753363, 1.580256, 0.832656], [3.508348, 3.132302, 1.556631], [3.510084, 0.821088, 2.381641], [1.753103, 2.39279, 3.23852], [3.508702, 3.950442, 3.768731], [1.775281, 5.515963, 12.982152], [1.800572, 3.151241, 11.889698], [3.509846, 4.707665, 11.302118], [3.510112, 2.338294, 10.451935], [1.74906, 3.946439, 9.639053], [1.755486, 1.580336, 8.8901], [3.510262, 3.135259, 8.159011], [1.753148, 4.756031, 7.329661], [1.753041, 2.394119, 6.461942], [3.510483, 3.952163, 5.944556], [3.509858, 1.548406, 4.850705], [3.510321, 7.044903, 14.073912], [5.229418, 0.742117, 14.674603], [3.510114, 2.333341, 15.520677], [3.510194, 0.000561, 16.314818], [5.266302, 1.560683, 17.039585], [-0.003664, 3.140673, 17.840561], [3.50862, 5.512151, 0.837838], [5.266552, 7.061106, 1.553004], [5.266876, 4.754495, 2.388452], [3.510288, 6.323214, 3.24321], [5.268006, 0.02175, 3.768351], [3.510279, 1.581109, 12.981906], [3.509795, 7.056464, 11.883691], [5.230924, 0.754606, 11.285653], [5.272222, 6.246218, 10.492451], [3.510224, 0.015227, 9.637733], [3.510174, 5.50343, 8.905528], [5.270575, 7.058394, 8.173009], [3.51011, 0.827236, 7.320968], [3.510431, 6.321135, 6.466769], [5.270076, 0.017599, 5.949567], [5.269334, 5.481479, 4.855875], [5.214232, 3.142946, 14.072615], [-0.003573, 4.659785, 14.585337], [5.272016, 6.242994, 15.478289], [5.271615, 3.935903, 16.316548], [-0.003638, 5.489843, 17.015953], [1.749552, -0.788599, 17.831964], [5.266743, 1.582191, 0.83814], [-0.00207, 3.132665, 1.556785], [-0.003876, 0.821778, 2.380624], [5.266771, 2.393596, 3.242256], [-0.002551, 3.95019, 3.769202], [5.244671, 5.515935, 12.981716], [5.219155, 3.151446, 11.889564], [-0.003591, 4.67025, 11.377407], [-0.00378, 2.345582, 10.467041], [5.271123, 3.946537, 9.639109], [5.264973, 1.580254, 8.889746], [-0.003482, 3.130318, 8.163766], [5.267544, 4.755996, 7.329391], [5.267875, 2.393822, 6.461929], [-0.003573, 3.951489, 5.946218], [-0.003007, 1.551489, 4.850693], [-0.003701, 7.044503, 14.070858], [1.790714, 0.742079, 14.674318], [-0.003665, 2.343406, 15.499951], [-0.003683, 0.010434, 16.296288], [1.753872, 1.560686, 17.039449], [3.510087, 3.145876, 17.846419], [-0.00235, 5.512101, 0.837206], [1.75352, 7.058589, 1.551121], [1.753185, 4.75343, 2.385751], [-0.004192, 6.32296, 3.239573], [1.751903, 0.021626, 3.767488], [-0.004282, 1.628394, 12.987624], [-0.003765, 7.055138, 11.885194], [1.789126, 0.754609, 11.285596], [1.747758, 6.246387, 10.492168], [-0.003771, 0.022265, 9.653312], [-0.003614, 5.505289, 8.91783], [1.749952, 7.058597, 8.172842], [-0.00319, 0.82708, 7.328932], [-0.003277, 6.318349, 6.479545], [1.750677, 0.017662, 5.948865], [1.751289, 5.481889, 4.855613]]}}, {"cell": "Σ5(210) tilt boundary with one Mn", "site": "in place of one Co, 0.3 Å from site 2, 11 neighbours at 2.45–2.84 Å and the next at 3.06, +3.6 µB", "energy_from_the_grain_eV": -0.247, "dft_version": "0.2.0", "k_mesh": [5, 4, 2], "energy_eV": -450339.177297063, "stress_GPa": [[0.9276, -0.0078, 0.0346], [-0.0078, 2.5814, -0.4182], [0.0346, -0.4182, -0.7887]], "total_site_moment_bohr_magnetons": 173.26, "start_made_by": "relaxation in the learned potential PET-OMat", "start_angstrom": {"symbols": ["Co", "Co", "Co", "Co", "Co", "Co", "Co", "Co", "Co", "Co", "Co", "Co", "Co", "Co", "Co", "Co", "Co", "Co", "Co", "Co", "Co", "Co", "Co", "Co", "Co", "Co", "Co", "Co", "Co", "Co", "Co", "Co", "Co", "Co", "Co", "Co", "Co", "Co", "Co", "Co", "Co", "Co", "Co", "Co", "Co", "Co", "Co", "Co", "Co", "Co", "Co", "Co", "Co", "Co", "Co", "Co", "Co", "Mn", "Co", "Co", "Co", "Co", "Co", "Co", "Co", "Co", "Co", "Co", "Co", "Co", "Co", "Co", "Co", "Co", "Co", "Co", "Co", "Co", "Co", "Co", "Co", "Co", "Co", "Co", "Co", "Co", "Co", "Co"], "cell": [[7.0276, 0.0, 0.0], [0.0, 7.857096, 0.0], [-1.7569, -0.78571, 17.805987]], "positions": [[1.749156, 3.167991, 14.05272], [3.50966, 4.697878, 14.668067], [1.752931, 6.279779, 15.488028], [1.749757, 3.955566, 16.299405], [3.509204, 5.509256, 17.028601], [5.267046, -0.768086, 17.830856], [1.752558, 1.595121, 0.828673], [3.509688, 3.141874, 1.545485], [3.508997, 0.829991, 2.376796], [1.753716, 2.399294, 3.230223], [3.509482, 3.959114, 3.764436], [1.820175, 5.564368, 13.016751], [1.8296, 3.068365, 11.876971], [3.509925, 4.688086, 11.318774], [3.510911, 2.285051, 10.447878], [1.75723, 3.928523, 9.657959], [1.748016, 1.55686, 8.906492], [3.510495, 3.118052, 8.173596], [1.759229, 4.737698, 7.328802], [1.753398, 2.375789, 6.478604], [3.511431, 3.929391, 5.944666], [3.510662, 1.54684, 4.855209], [3.510404, 7.081262, 14.086808], [5.281213, 0.777387, 14.608835], [3.509097, 2.341236, 15.452048], [3.509388, 0.035768, 16.300412], [5.267584, 1.579384, 17.010767], [-0.00446, 3.155621, 17.824663], [3.509117, 5.522602, 0.830909], [5.265417, 7.073215, 1.553314], [5.267571, 4.758061, 2.372043], [3.509395, 6.327916, 3.238661], [5.268264, 0.029643, 3.769861], [3.510403, 1.561773, 12.978225], [3.510422, 7.054952, 11.885743], [5.256148, 0.736347, 11.335971], [5.270479, 6.251178, 10.494629], [3.511051, -0.016303, 9.646936], [3.511112, 5.484774, 8.907929], [5.26607, 7.036386, 8.171044], [3.511329, 0.809536, 7.32923], [3.510809, 6.30483, 6.465479], [5.272127, 0.00443, 5.950411], [5.2752, 5.475374, 4.85477], [5.270235, 3.166639, 14.052796], [-0.004304, 4.71125, 14.618068], [5.266098, 6.279384, 15.489224], [5.269409, 3.955368, 16.298075], [-0.003744, 5.507701, 17.019696], [1.751917, -0.768002, 17.830733], [5.266403, 1.596008, 0.83137], [-0.004649, 3.143426, 1.546804], [-0.003502, 0.831262, 2.37597], [5.265291, 2.400078, 3.23154], [-0.004112, 3.95455, 3.770269], [5.199041, 5.563085, 13.017107], [5.191997, 3.069925, 11.876714], [-0.003996, 4.638091, 11.507539], [-0.003286, 2.279167, 10.508848], [5.26425, 3.928663, 9.657504], [5.273736, 1.557311, 8.906201], [-0.002818, 3.117313, 8.190128], [5.26308, 4.737152, 7.328685], [5.267897, 2.376074, 6.47848], [-0.002067, 3.928586, 5.955679], [-0.002912, 1.550791, 4.85353], [-0.004863, 7.048882, 14.071234], [1.737852, 0.776961, 14.606409], [-0.003816, 2.35104, 15.46047], [-0.00403, 0.033597, 16.292065], [1.751502, 1.579431, 17.010237], [3.509501, 3.154972, 17.820174], [-0.004107, 5.52306, 0.827996], [1.75332, 7.071764, 1.550794], [1.751393, 4.75788, 2.373399], [-0.004106, 6.326927, 3.227194], [1.751244, 0.028666, 3.769973], [-0.004272, 1.624947, 12.966574], [-0.002624, 7.110852, 11.895291], [1.763965, 0.736468, 11.33485], [1.750859, 6.251042, 10.493608], [-0.003203, -0.002584, 9.641323], [-0.003069, 5.487574, 8.900106], [1.755956, 7.036716, 8.171122], [-0.002592, 0.812225, 7.328276], [-0.003376, 6.298826, 6.498445], [1.750893, 0.004397, 5.950553], [1.746048, 5.475818, 4.855448]]}, "relaxed_by_dft_angstrom": {"symbols": ["Co", "Co", "Co", "Co", "Co", "Co", "Co", "Co", "Co", "Co", "Co", "Co", "Co", "Co", "Co", "Co", "Co", "Co", "Co", "Co", "Co", "Co", "Co", "Co", "Co", "Co", "Co", "Co", "Co", "Co", "Co", "Co", "Co", "Co", "Co", "Co", "Co", "Co", "Co", "Co", "Co", "Co", "Co", "Co", "Co", "Co", "Co", "Co", "Co", "Co", "Co", "Co", "Co", "Co", "Co", "Co", "Co", "Mn", "Co", "Co", "Co", "Co", "Co", "Co", "Co", "Co", "Co", "Co", "Co", "Co", "Co", "Co", "Co", "Co", "Co", "Co", "Co", "Co", "Co", "Co", "Co", "Co", "Co", "Co", "Co", "Co", "Co", "Co"], "cell": [[7.0276, 0.0, 0.0], [0.0, 7.857096, 0.0], [-1.7569, -0.78571, 17.805987]], "positions": [[1.715076, 3.205696, 14.046454], [3.510289, 4.711725, 14.677555], [1.759077, 6.299765, 15.492331], [1.752783, 3.966794, 16.306417], [3.51005, 5.518282, 17.032336], [5.266932, -0.758238, 17.837572], [1.753026, 1.605407, 0.830536], [3.509708, 3.150128, 1.544553], [3.509201, 0.839928, 2.379206], [1.754477, 2.405932, 3.237241], [3.509965, 3.963218, 3.758094], [1.835268, 5.603364, 13.040561], [1.900991, 3.055794, 11.879288], [3.509752, 4.695028, 11.296875], [3.510059, 2.251542, 10.39209], [1.756122, 3.898735, 9.644686], [1.744502, 1.527503, 8.896397], [3.510399, 3.10424, 8.153915], [1.760511, 4.723607, 7.318834], [1.753037, 2.360464, 6.478304], [3.509868, 3.918054, 5.9318], [3.50903, 1.536178, 4.851174], [3.510271, 7.124631, 14.089465], [5.293056, 0.807099, 14.612177], [3.510278, 2.362014, 15.441456], [3.510381, 0.050305, 16.312366], [5.263955, 1.588754, 17.014721], [-0.003768, 3.166356, 17.83097], [3.50974, 5.533743, 0.83403], [5.26619, 7.079917, 1.554915], [5.268234, 4.765775, 2.373984], [3.51061, 6.335743, 3.248402], [5.269547, 0.03599, 3.766015], [3.509981, 1.550891, 13.006979], [3.509662, 7.043413, 11.882493], [5.24113, 0.724915, 11.325662], [5.276339, 6.223843, 10.480514], [3.510104, -0.049683, 9.635733], [3.510236, 5.460837, 8.895559], [5.261965, 7.018008, 8.161244], [3.510516, 0.790707, 7.324367], [3.510292, 6.291652, 6.45843], [5.275863, -0.01063, 5.942906], [5.278893, 5.470227, 4.851484], [5.305592, 3.20559, 14.045982], [-0.003532, 4.746973, 14.659026], [5.261347, 6.29976, 15.49228], [5.26761, 3.966603, 16.305394], [-0.00353, 5.518743, 17.027493], [1.753326, -0.758251, 17.837236], [5.267186, 1.6069, 0.837338], [-0.003351, 3.151093, 1.54656], [-0.002896, 0.841205, 2.379188], [5.265444, 2.406225, 3.240366], [-0.003819, 3.958753, 3.765464], [5.184514, 5.603611, 13.040314], [5.118753, 3.056044, 11.878979], [-0.003729, 4.572444, 11.603043], [-0.003877, 2.250157, 10.509243], [5.263938, 3.898929, 9.644518], [5.275882, 1.527502, 8.896281], [-0.003764, 3.100209, 8.180859], [5.260109, 4.723562, 7.318078], [5.267805, 2.360188, 6.476197], [-0.002986, 3.916954, 5.950681], [-0.002364, 1.552544, 4.852885], [-0.003565, 7.075216, 14.064987], [1.727431, 0.807077, 14.612443], [-0.003596, 2.365117, 15.478457], [-0.00377, 0.039375, 16.301916], [1.756459, 1.588351, 17.013958], [3.510294, 3.162116, 17.821925], [-0.003366, 5.533707, 0.831395], [1.753966, 7.080751, 1.55289], [1.75193, 4.767887, 2.377548], [-0.00445, 6.33463, 3.235591], [1.75035, 0.033661, 3.766239], [-0.003941, 1.661144, 12.953611], [-0.003974, 7.120719, 11.893605], [1.778781, 0.724962, 11.32551], [1.743461, 6.223762, 10.480372], [-0.003753, -0.025216, 9.632827], [-0.00376, 5.460928, 8.90085], [1.75849, 7.018056, 8.161291], [-0.003637, 0.795275, 7.324748], [-0.003248, 6.284111, 6.494917], [1.744916, -0.01004, 5.943427], [1.741572, 5.470477, 4.852181]]}}, {"cell": "Σ5(210) tilt boundary with one Mn", "site": "in place of one Co, 0.0 Å from site 5, 12 neighbours at 2.42–2.61 Å and the next at 3.42, +3.3 µB", "energy_from_the_grain_eV": 0.065, "dft_version": "0.2.0", "k_mesh": [5, 4, 2], "energy_eV": -450338.87041674554, "stress_GPa": [[1.0438, -0.0086, 0.0356], [-0.0086, 2.7078, -0.0157], [0.0356, -0.0157, -0.5046]], "total_site_moment_bohr_magnetons": 173.18, "start_made_by": "relaxation in the learned potential PET-OMat", "start_angstrom": {"symbols": ["Co", "Co", "Co", "Co", "Co", "Co", "Co", "Co", "Co", "Co", "Co", "Co", "Co", "Co", "Co", "Co", "Co", "Co", "Co", "Co", "Co", "Co", "Co", "Co", "Co", "Mn", "Co", "Co", "Co", "Co", "Co", "Co", "Co", "Co", "Co", "Co", "Co", "Co", "Co", "Co", "Co", "Co", "Co", "Co", "Co", "Co", "Co", "Co", "Co", "Co", "Co", "Co", "Co", "Co", "Co", "Co", "Co", "Co", "Co", "Co", "Co", "Co", "Co", "Co", "Co", "Co", "Co", "Co", "Co", "Co", "Co", "Co", "Co", "Co", "Co", "Co", "Co", "Co", "Co", "Co", "Co", "Co", "Co", "Co", "Co", "Co", "Co", "Co"], "cell": [[7.0276, 0.0, 0.0], [0.0, 7.857096, 0.0], [-1.7569, -0.78571, 17.805987]], "positions": [[1.754741, 3.139559, 14.061764], [3.509628, 4.704106, 14.614954], [1.735085, 6.237649, 15.449113], [1.745477, 3.942528, 16.290312], [3.510088, 5.449091, 17.022927], [5.30711, -0.799554, 17.856712], [1.752984, 1.580761, 0.845141], [3.506075, 3.126721, 1.559462], [3.50346, 0.815988, 2.388955], [1.752835, 2.387764, 3.250622], [3.511765, 3.949518, 3.777318], [1.754183, 5.528391, 12.970311], [1.755382, 3.134226, 11.878349], [3.509927, 4.688998, 11.349034], [3.509848, 2.322785, 10.500995], [1.753155, 3.950644, 9.655185], [1.754135, 1.57606, 8.918134], [3.510616, 3.130017, 8.181229], [1.753911, 4.756943, 7.335596], [1.753585, 2.390959, 6.482961], [3.510827, 3.947158, 5.958474], [3.51165, 1.54722, 4.865497], [3.509601, 7.075373, 14.055484], [5.283037, 0.76399, 14.557296], [3.510083, 2.371073, 15.452535], [3.510109, 0.023612, 16.31546], [5.306774, 1.59021, 17.030794], [-0.004075, 3.140668, 17.828179], [3.51182, 5.499943, 0.828145], [5.266087, 7.068754, 1.525941], [5.266569, 4.743656, 2.370541], [3.514679, 6.313405, 3.229247], [5.267521, 0.011253, 3.768325], [3.509623, 1.60127, 12.977533], [3.51045, 7.054673, 11.876649], [5.265112, 0.760232, 11.359824], [5.267468, 6.253264, 10.496612], [3.510781, 0.021951, 9.659792], [3.510539, 5.505606, 8.915576], [5.267055, 7.060372, 8.178804], [3.51299, 0.827298, 7.337276], [3.510663, 6.320073, 6.479497], [5.268551, 0.0174, 5.952799], [5.268472, 5.477399, 4.857266], [5.265224, 3.139805, 14.061557], [-0.003854, 4.69198, 14.607813], [5.284833, 6.237756, 15.448583], [5.274184, 3.943087, 16.28998], [-0.004027, 5.486598, 17.013742], [1.712432, -0.798721, 17.855772], [5.266677, 1.594551, 0.889723], [-0.000362, 3.126417, 1.559886], [0.002831, 0.816383, 2.38866], [5.266644, 2.389784, 3.244646], [-0.005541, 3.94971, 3.777475], [5.265906, 5.528574, 12.970127], [5.265504, 3.133779, 11.878074], [-0.004096, 4.689666, 11.354497], [-0.003253, 2.32347, 10.500646], [5.267656, 3.950868, 9.655534], [5.266923, 1.576536, 8.92013], [-0.00316, 3.129975, 8.181216], [5.267064, 4.756746, 7.335668], [5.26691, 2.390298, 6.483809], [-0.002825, 3.947074, 5.958722], [-0.004248, 1.548444, 4.865459], [-0.002957, 7.057256, 14.057897], [1.737093, 0.764178, 14.559869], [-0.004076, 2.329521, 15.447383], [-0.004505, 0.01446, 16.286038], [1.713232, 1.58972, 17.030443], [3.509387, 3.119976, 17.81409], [-0.006198, 5.499263, 0.827992], [1.752912, 7.048463, 1.556494], [1.753182, 4.74324, 2.382589], [-0.009039, 6.31321, 3.226223], [1.75277, 0.006973, 3.782107], [-0.003132, 1.608853, 12.969054], [-0.003648, 7.060248, 11.876599], [1.754428, 0.760001, 11.358807], [1.752853, 6.252641, 10.497847], [-0.003555, 0.023165, 9.657014], [-0.003407, 5.505639, 8.916542], [1.754234, 7.059132, 8.181201], [-0.005453, 0.828114, 7.337957], [-0.003929, 6.319525, 6.482828], [1.753299, 0.020343, 5.962407], [1.752579, 5.479746, 4.858468]]}, "relaxed_by_dft_angstrom": {"symbols": ["Co", "Co", "Co", "Co", "Co", "Co", "Co", "Co", "Co", "Co", "Co", "Co", "Co", "Co", "Co", "Co", "Co", "Co", "Co", "Co", "Co", "Co", "Co", "Co", "Co", "Mn", "Co", "Co", "Co", "Co", "Co", "Co", "Co", "Co", "Co", "Co", "Co", "Co", "Co", "Co", "Co", "Co", "Co", "Co", "Co", "Co", "Co", "Co", "Co", "Co", "Co", "Co", "Co", "Co", "Co", "Co", "Co", "Co", "Co", "Co", "Co", "Co", "Co", "Co", "Co", "Co", "Co", "Co", "Co", "Co", "Co", "Co", "Co", "Co", "Co", "Co", "Co", "Co", "Co", "Co", "Co", "Co", "Co", "Co", "Co", "Co", "Co", "Co"], "cell": [[7.0276, 0.0, 0.0], [0.0, 7.857096, 0.0], [-1.7569, -0.78571, 17.805987]], "positions": [[1.753923, 3.157498, 14.064717], [3.510217, 4.718914, 14.623326], [1.729265, 6.237481, 15.446116], [1.739648, 3.946028, 16.300256], [3.510121, 5.448562, 17.033249], [5.305548, -0.800627, 17.857572], [1.753027, 1.580313, 0.848594], [3.50393, 3.125339, 1.56068], [3.499193, 0.817462, 2.39167], [1.753012, 2.385638, 3.260675], [3.516632, 3.943079, 3.779593], [1.750379, 5.539172, 12.968053], [1.754184, 3.124513, 11.87938], [3.510347, 4.677633, 11.354236], [3.509686, 2.319664, 10.493669], [1.75198, 3.94424, 9.656884], [1.752455, 1.572783, 8.91458], [3.509717, 3.12879, 8.181119], [1.754188, 4.754667, 7.337038], [1.753259, 2.390523, 6.479042], [3.510759, 3.945082, 5.959727], [3.5152, 1.547756, 4.865862], [3.510062, 7.096388, 14.028298], [5.284479, 0.778601, 14.550263], [3.510102, 2.400821, 15.451453], [3.51017, 0.026236, 16.313291], [5.306806, 1.592223, 17.034834], [-0.003835, 3.143744, 17.830981], [3.5112, 5.497647, 0.831451], [5.26722, 7.068432, 1.53086], [5.267188, 4.744499, 2.372985], [3.518917, 6.312372, 3.239104], [5.266694, 0.014476, 3.768735], [3.509839, 1.600327, 12.976279], [3.509832, 7.038881, 11.85501], [5.261448, 0.755472, 11.351719], [5.271195, 6.246495, 10.491666], [3.510354, 0.018138, 9.65009], [3.5105, 5.500101, 8.916716], [5.266899, 7.057743, 8.176935], [3.512137, 0.828164, 7.332258], [3.510204, 6.317272, 6.480676], [5.266686, 0.01525, 5.953252], [5.266693, 5.477635, 4.861314], [5.266461, 3.157666, 14.064589], [-0.003505, 4.696404, 14.605337], [5.290943, 6.237499, 15.445869], [5.280557, 3.946143, 16.300428], [-0.00372, 5.483987, 17.022402], [1.714721, -0.800978, 17.858074], [5.267017, 1.593278, 0.889669], [0.002322, 3.125386, 1.560909], [0.006922, 0.817268, 2.391683], [5.266954, 2.387337, 3.239649], [-0.010463, 3.942985, 3.78039], [5.26948, 5.539389, 12.968237], [5.265496, 3.124151, 11.879086], [-0.004161, 4.684069, 11.355782], [-0.003527, 2.316036, 10.503466], [5.26829, 3.944049, 9.656197], [5.26792, 1.573237, 8.916974], [-0.002915, 3.127609, 8.181422], [5.266661, 4.754871, 7.335633], [5.267702, 2.389259, 6.484701], [-0.003707, 3.946144, 5.960839], [-0.008277, 1.547279, 4.86604], [-0.003374, 7.065444, 14.051389], [1.735805, 0.778509, 14.549939], [-0.003753, 2.337592, 15.442768], [-0.003601, 0.016857, 16.287796], [1.713189, 1.59238, 17.03486], [3.510256, 3.119761, 17.816254], [-0.004881, 5.497907, 0.831781], [1.753001, 7.049484, 1.557015], [1.752849, 4.741842, 2.396817], [-0.012783, 6.312641, 3.240781], [1.753176, 0.002638, 3.783789], [-0.003755, 1.607463, 12.972061], [-0.003994, 7.065281, 11.870644], [1.75849, 0.755524, 11.350999], [1.748789, 6.246016, 10.492491], [-0.003978, 0.016868, 9.648516], [-0.003934, 5.500118, 8.913015], [1.753618, 7.056831, 8.179285], [-0.005137, 0.826297, 7.333393], [-0.002964, 6.318359, 6.477969], [1.754192, 0.018038, 5.96086], [1.754026, 5.471108, 4.864178]]}}, {"cell": "clean Σ5(310) tilt boundary", "dft_version": "0.2.0", "k_mesh": [5, 4, 2], "energy_eV": -492618.604804432, "stress_GPa": [[0.0488, 0.0481, -0.0132], [0.0481, 1.1617, 0.0395], [-0.0132, 0.0395, 0.5342]], "total_site_moment_bohr_magnetons": 187.54, "start_made_by": "relaxation in the learned potential PET-OMat", "start_angstrom": {"symbols": ["Co", "Co", "Co", "Co", "Co", "Co", "Co", "Co", "Co", "Co", "Co", "Co", "Co", "Co", "Co", "Co", "Co", "Co", "Co", "Co", "Co", "Co", "Co", "Co", "Co", "Co", "Co", "Co", "Co", "Co", "Co", "Co", "Co", "Co", "Co", "Co", "Co", "Co", "Co", "Co", "Co", "Co", "Co", "Co", "Co", "Co", "Co", "Co", "Co", "Co", "Co", "Co", "Co", "Co", "Co", "Co", "Co", "Co", "Co", "Co", "Co", "Co", "Co", "Co", "Co", "Co", "Co", "Co", "Co", "Co", "Co", "Co", "Co", "Co", "Co", "Co", "Co", "Co", "Co", "Co", "Co", "Co", "Co", "Co", "Co", "Co", "Co", "Co", "Co", "Co", "Co", "Co", "Co", "Co", "Co", "Co"], "cell": [[3.5138, 5.555806, 0.0], [-7.0276, 5.555806, 0.0], [0.0, 1.111161, 18.178242]], "positions": [[-2.636704, 10.810594, 14.196378], [-0.879789, 6.961, 14.578898], [-2.636742, 8.63243, 15.111154], [-4.393464, 4.709042, 15.663759], [-6.150515, 6.427801, 16.287619], [-0.879741, 8.071929, 16.793511], [-2.636578, 9.732866, 17.362056], [-4.393451, 5.840292, 17.896879], [-2.637217, 6.413641, 0.308053], [-0.88029, 8.076872, 0.842876], [-2.637127, 9.737809, 1.411421], [-0.880153, 5.826131, 1.917313], [-2.637203, 7.544891, 2.541173], [-0.880126, 9.177308, 3.093778], [-6.150879, 5.292933, 3.626034], [-0.880163, 6.999144, 4.008554], [-2.636998, 7.456499, 13.091003], [-0.879883, 9.191153, 13.092301], [-2.636728, 10.813626, 11.986656], [-0.880039, 6.962441, 11.600728], [-2.63668, 8.631593, 11.071899], [-4.393859, 4.705992, 10.527777], [-2.637061, 6.431985, 9.886999], [-0.880114, 8.075699, 9.394376], [-2.636754, 9.734039, 8.810556], [-4.393606, 5.821948, 8.317933], [-2.636809, 7.547941, 7.677155], [-0.880188, 9.178145, 7.133033], [-6.150629, 5.291491, 6.604204], [-0.88014, 6.996112, 6.218275], [-2.636985, 8.618585, 5.112631], [-4.39367, 4.797433, 5.113929], [0.877096, 5.254789, 14.196378], [-4.393589, 6.961, 14.578898], [0.877058, 3.076624, 15.111154], [-4.393464, 10.264847, 15.663759], [0.877085, 6.427801, 16.287619], [-4.393541, 8.071929, 16.793511], [0.877222, 4.177061, 17.362056], [2.634149, 5.840292, 17.896879], [-6.151017, 6.413641, 0.308053], [-4.39409, 8.076872, 0.842876], [0.876673, 4.182003, 1.411421], [-4.393953, 5.826131, 1.917313], [0.876597, 1.989085, 2.541173], [-4.393926, 9.177308, 3.093778], [0.876721, 5.292933, 3.626034], [-4.393963, 6.999144, 4.008554], [-6.150798, 7.456499, 13.091003], [-4.393683, 9.191153, 13.092301], [0.877072, 5.257821, 11.986656], [-4.393839, 6.962441, 11.600728], [0.87712, 3.075787, 11.071899], [-4.393859, 10.261798, 10.527777], [-6.150861, 6.431985, 9.886999], [-4.393914, 8.075699, 9.394376], [0.877046, 4.178233, 8.810556], [2.633994, 5.821948, 8.317933], [0.876991, 1.992135, 7.677155], [-4.393988, 9.178145, 7.133033], [0.876971, 5.291491, 6.604204], [-4.39394, 6.996112, 6.218275], [0.876815, 3.062779, 5.112631], [2.63393, 4.797433, 5.113929], [-2.636704, 5.254789, 14.196378], [2.634011, 6.961, 14.578898], [-2.636742, 3.076624, 15.111154], [-0.879664, 4.709042, 15.663759], [-2.636715, 6.427801, 16.287619], [-0.879741, 2.516124, 16.793511], [-2.636578, 4.177061, 17.362056], [-0.879651, 5.840292, 17.896879], [0.876583, 6.413641, 0.308053], [-0.88029, 2.521066, 0.842876], [-2.637127, 4.182003, 1.411421], [2.633647, 5.826131, 1.917313], [0.876597, 7.544891, 2.541173], [-0.880126, 3.621503, 3.093778], [-2.637079, 5.292933, 3.626034], [-0.880163, 1.443338, 4.008554], [0.876802, 7.456499, 13.091003], [-0.879883, 3.635347, 13.092301], [-2.636728, 5.257821, 11.986656], [2.633761, 6.962441, 11.600728], [-2.63668, 3.075787, 11.071899], [-0.880059, 4.705992, 10.527777], [0.876739, 6.431985, 9.886999], [-0.880114, 2.519893, 9.394376], [-2.636754, 4.178233, 8.810556], [-0.879806, 5.821948, 8.317933], [0.876991, 7.547941, 7.677155], [-0.880188, 3.62234, 7.133033], [-2.636829, 5.291491, 6.604204], [-0.88014, 1.440306, 6.218275], [-2.636985, 3.062779, 5.112631], [-0.87987, 4.797433, 5.113929]]}, "relaxed_by_dft_angstrom": {"symbols": ["Co", "Co", "Co", "Co", "Co", "Co", "Co", "Co", "Co", "Co", "Co", "Co", "Co", "Co", "Co", "Co", "Co", "Co", "Co", "Co", "Co", "Co", "Co", "Co", "Co", "Co", "Co", "Co", "Co", "Co", "Co", "Co", "Co", "Co", "Co", "Co", "Co", "Co", "Co", "Co", "Co", "Co", "Co", "Co", "Co", "Co", "Co", "Co", "Co", "Co", "Co", "Co", "Co", "Co", "Co", "Co", "Co", "Co", "Co", "Co", "Co", "Co", "Co", "Co", "Co", "Co", "Co", "Co", "Co", "Co", "Co", "Co", "Co", "Co", "Co", "Co", "Co", "Co", "Co", "Co", "Co", "Co", "Co", "Co", "Co", "Co", "Co", "Co", "Co", "Co", "Co", "Co", "Co", "Co", "Co", "Co"], "cell": [[3.5138, 5.555806, 0.0], [-7.0276, 5.555806, 0.0], [0.0, 1.111161, 18.178242]], "positions": [[-2.636446, 10.809522, 14.195969], [-0.879503, 6.940236, 14.581838], [-2.636291, 8.62345, 15.123669], [-4.393398, 4.700156, 15.673595], [-6.150312, 6.422511, 16.290955], [-0.879608, 8.066246, 16.784538], [-2.636683, 9.733011, 17.356532], [-4.393758, 5.841734, 17.901857], [-2.63691, 6.412199, 0.303075], [-0.880185, 8.076727, 0.8484], [-2.63726, 9.743492, 1.420394], [-0.880355, 5.831422, 1.913977], [-2.63727, 7.553777, 2.531337], [-0.880577, 9.186288, 3.081263], [-6.151165, 5.313697, 3.623094], [-0.880422, 7.000217, 4.008963], [-2.636435, 7.434305, 13.09108], [-0.879287, 9.23445, 13.08801], [-2.636367, 10.818494, 11.985196], [-0.879501, 6.948737, 11.59576], [-2.636293, 8.628003, 11.05985], [-4.393476, 4.69969, 10.51775], [-2.636699, 6.430099, 9.886192], [-0.87992, 8.073597, 9.393431], [-2.636948, 9.736141, 8.811501], [-4.393969, 5.823833, 8.31874], [-2.637192, 7.554242, 7.687182], [-0.880575, 9.181736, 7.145081], [-6.151167, 5.305195, 6.609172], [-0.8805, 6.991244, 6.219736], [-2.637581, 8.575288, 5.116922], [-4.394232, 4.819628, 5.113852], [0.877354, 5.253716, 14.195969], [-4.393303, 6.940236, 14.581838], [0.877509, 3.067644, 15.123669], [-4.393398, 10.255962, 15.673595], [0.877288, 6.422511, 16.290955], [-4.393408, 8.066246, 16.784538], [0.877117, 4.177205, 17.356532], [2.633842, 5.841734, 17.901857], [-6.15071, 6.412199, 0.303075], [-4.393985, 8.076727, 0.8484], [0.87654, 4.187686, 1.420394], [-4.394155, 5.831422, 1.913977], [0.87653, 1.997971, 2.531337], [-4.394377, 9.186288, 3.081263], [0.876435, 5.313697, 3.623094], [-4.394222, 7.000217, 4.008963], [-6.150235, 7.434305, 13.09108], [-4.393087, 9.23445, 13.08801], [0.877433, 5.262688, 11.985196], [-4.393301, 6.948737, 11.59576], [0.877507, 3.072197, 11.05985], [-4.393476, 10.255496, 10.51775], [-6.150499, 6.430099, 9.886192], [-4.39372, 8.073597, 9.393431], [0.876852, 4.180335, 8.811501], [2.633631, 5.823833, 8.31874], [0.876608, 1.998436, 7.687182], [-4.394375, 9.181736, 7.145081], [0.876433, 5.305195, 6.609172], [-4.3943, 6.991244, 6.219736], [0.876219, 3.019482, 5.116922], [2.633368, 4.819628, 5.113852], [-2.636446, 5.253716, 14.195969], [2.634297, 6.940236, 14.581838], [-2.636291, 3.067644, 15.123669], [-0.879598, 4.700156, 15.673595], [-2.636512, 6.422511, 16.290955], [-0.879608, 2.51044, 16.784538], [-2.636683, 4.177205, 17.356532], [-0.879958, 5.841734, 17.901857], [0.87689, 6.412199, 0.303075], [-0.880185, 2.520921, 0.8484], [-2.63726, 4.187686, 1.420394], [2.633445, 5.831422, 1.913977], [0.87653, 7.553777, 2.531337], [-0.880577, 3.630482, 3.081263], [-2.637365, 5.313697, 3.623094], [-0.880422, 1.444411, 4.008963], [0.877365, 7.434305, 13.09108], [-0.879287, 3.678644, 13.08801], [-2.636367, 5.262688, 11.985196], [2.634299, 6.948737, 11.59576], [-2.636293, 3.072197, 11.05985], [-0.879676, 4.69969, 10.51775], [0.877101, 6.430099, 9.886192], [-0.87992, 2.517791, 9.393431], [-2.636948, 4.180335, 8.811501], [-0.880169, 5.823833, 8.31874], [0.876608, 7.554242, 7.687182], [-0.880575, 3.62593, 7.145081], [-2.637367, 5.305195, 6.609172], [-0.8805, 1.435438, 6.219736], [-2.637581, 3.019482, 5.116922], [-0.880432, 4.819628, 5.113852]]}}, {"cell": "Σ5(310) tilt boundary with one Mn", "site": "in place of one Co, 0.1 Å from site 2, 14 neighbours at 2.56–2.80 Å and the next at 3.47, +3.7 µB", "energy_from_the_grain_eV": -0.523, "dft_version": "0.2.0", "k_mesh": [5, 4, 2], "energy_eV": -491391.6392725437, "stress_GPa": [[-0.4955, 0.0662, -0.0124], [0.0662, 0.6142, 0.026], [-0.0124, 0.026, -0.0106]], "total_site_moment_bohr_magnetons": 188.88, "start_made_by": "relaxation in the learned potential PET-OMat", "start_angstrom": {"symbols": ["Co", "Co", "Co", "Co", "Co", "Co", "Co", "Co", "Co", "Co", "Co", "Co", "Co", "Co", "Co", "Co", "Co", "Co", "Co", "Co", "Co", "Co", "Co", "Co", "Co", "Co", "Co", "Co", "Co", "Co", "Co", "Co", "Co", "Co", "Co", "Co", "Co", "Co", "Co", "Co", "Co", "Co", "Co", "Co", "Co", "Co", "Co", "Co", "Co", "Co", "Co", "Co", "Co", "Co", "Co", "Co", "Co", "Co", "Co", "Co", "Co", "Co", "Co", "Co", "Co", "Co", "Co", "Co", "Co", "Co", "Co", "Co", "Co", "Co", "Co", "Co", "Co", "Co", "Co", "Co", "Co", "Mn", "Co", "Co", "Co", "Co", "Co", "Co", "Co", "Co", "Co", "Co", "Co", "Co", "Co", "Co"], "cell": [[3.5138, 5.555806, 0.0], [-7.0276, 5.555806, 0.0], [0.0, 1.111161, 18.178242]], "positions": [[-2.62883, 10.802714, 14.200746], [-0.880306, 6.914519, 14.573075], [-2.631014, 8.619635, 15.131876], [-4.402924, 4.703414, 15.699692], [-6.144816, 6.42206, 16.303951], [-0.87824, 8.062391, 16.785721], [-2.635771, 9.731973, 17.370867], [-4.393832, 5.845257, 17.916186], [-2.635718, 6.412868, 0.312774], [-0.879013, 8.077148, 0.855351], [-2.635982, 9.746883, 1.428807], [-0.879045, 5.834426, 1.920731], [-2.635611, 7.557964, 2.537034], [-0.879145, 9.190493, 3.086962], [-6.150611, 5.318862, 3.629057], [-0.879229, 7.00439, 4.013789], [-2.642612, 7.446491, 13.095517], [-0.862015, 9.216446, 13.092923], [-2.628056, 10.812096, 11.991342], [-0.880001, 6.925426, 11.612115], [-2.630504, 8.625147, 11.060862], [-4.402433, 4.70448, 10.502142], [-2.639205, 6.436696, 9.884789], [-0.878606, 8.071847, 9.402009], [-2.634669, 9.73857, 8.807646], [-4.393247, 5.829383, 8.313803], [-2.635408, 7.557702, 7.68657], [-0.878204, 9.184374, 7.147805], [-6.151028, 5.311096, 6.609161], [-0.87653, 6.995132, 6.223354], [-2.636794, 8.579874, 5.119548], [-4.393704, 4.82432, 5.117858], [0.911129, 5.264275, 14.204763], [-4.40026, 6.945484, 14.591901], [0.895487, 3.073429, 15.141243], [-4.377768, 10.260508, 15.694996], [0.876978, 6.422538, 16.305865], [-4.393959, 8.068317, 16.793882], [0.879376, 4.181849, 17.366095], [2.636644, 5.847848, 17.912751], [-6.151081, 6.416684, 0.31145], [-4.39344, 8.080127, 0.85772], [0.877575, 4.190869, 1.427148], [-4.393688, 5.83568, 1.922235], [0.876919, 2.002741, 2.53833], [-4.392917, 9.190754, 3.087121], [0.876285, 5.317818, 3.627634], [-4.392447, 7.005153, 4.012903], [-6.168512, 7.427129, 13.095086], [-4.412196, 9.224064, 13.093331], [0.912271, 5.274137, 11.987061], [-4.399678, 6.955599, 11.593719], [0.89532, 3.079468, 11.052029], [-4.376908, 10.261285, 10.507145], [-6.144206, 6.431825, 9.883639], [-4.393269, 8.078693, 9.393468], [0.880053, 4.187501, 8.812821], [2.637113, 5.831982, 8.318782], [0.876449, 2.00543, 7.689587], [-4.392953, 9.187262, 7.146209], [0.876947, 5.310235, 6.611715], [-4.393949, 6.99783, 6.221769], [0.877353, 3.023455, 5.118984], [2.632913, 4.825702, 5.116883], [-2.674668, 5.266412, 14.203564], [2.642961, 6.931837, 14.60955], [-2.655768, 3.066666, 15.138489], [-0.882893, 4.716197, 15.692238], [-2.639437, 6.427037, 16.301826], [-0.878225, 2.518307, 16.783097], [-2.638321, 4.1803, 17.366367], [-0.880853, 5.842016, 17.909531], [0.878737, 6.415043, 0.309504], [-0.879975, 2.522968, 0.855193], [-2.636483, 4.189967, 1.428213], [2.634147, 5.834858, 1.922341], [0.877022, 7.557198, 2.537238], [-0.879901, 3.634909, 3.085607], [-2.636505, 5.318378, 3.628787], [-0.87981, 1.449632, 4.013477], [0.902021, 7.43374, 13.095569], [-0.877859, 3.777459, 13.093334], [-2.673135, 5.276326, 11.987611], [2.642848, 6.942443, 11.576184], [-2.655157, 3.072626, 11.055125], [-0.882298, 4.71704, 10.510974], [0.876567, 6.4324, 9.881678], [-0.878073, 2.528395, 9.403993], [-2.638248, 4.186162, 8.81242], [-0.880913, 5.826209, 8.321036], [0.878723, 7.559485, 7.692126], [-0.879926, 3.630762, 7.14909], [-2.63666, 5.31017, 6.609015], [-0.87986, 1.441239, 6.222761], [-2.636406, 3.023548, 5.119455], [-0.879146, 4.823325, 5.117785]]}, "relaxed_by_dft_angstrom": {"symbols": ["Co", "Co", "Co", "Co", "Co", "Co", "Co", "Co", "Co", "Co", "Co", "Co", "Co", "Co", "Co", "Co", "Co", "Co", "Co", "Co", "Co", "Co", "Co", "Co", "Co", "Co", "Co", "Co", "Co", "Co", "Co", "Co", "Co", "Co", "Co", "Co", "Co", "Co", "Co", "Co", "Co", "Co", "Co", "Co", "Co", "Co", "Co", "Co", "Co", "Co", "Co", "Co", "Co", "Co", "Co", "Co", "Co", "Co", "Co", "Co", "Co", "Co", "Co", "Co", "Co", "Co", "Co", "Co", "Co", "Co", "Co", "Co", "Co", "Co", "Co", "Co", "Co", "Co", "Co", "Co", "Co", "Mn", "Co", "Co", "Co", "Co", "Co", "Co", "Co", "Co", "Co", "Co", "Co", "Co", "Co", "Co"], "cell": [[3.5138, 5.555806, 0.0], [-7.0276, 5.555806, 0.0], [0.0, 1.111161, 18.178242]], "positions": [[-2.623914, 10.794048, 14.203892], [-0.888196, 6.912054, 14.569742], [-2.628267, 8.618616, 15.144796], [-4.403996, 4.699458, 15.708103], [-6.144074, 6.421556, 16.309049], [-0.88057, 8.059987, 16.794532], [-2.63491, 9.732052, 17.379453], [-4.393493, 5.844916, 17.9201], [-2.635638, 6.412512, 0.317864], [-0.878664, 8.077102, 0.860004], [-2.63618, 9.747486, 1.433251], [-0.877895, 5.833877, 1.922051], [-2.635212, 7.557602, 2.539971], [-0.879979, 9.190251, 3.089691], [-6.150528, 5.319038, 3.63126], [-0.879011, 7.004563, 4.013571], [-2.66013, 7.476759, 13.09626], [-0.841922, 9.218345, 13.092241], [-2.623309, 10.802564, 11.987602], [-0.888422, 6.919141, 11.618269], [-2.628027, 8.622875, 11.047827], [-4.403986, 4.698587, 10.492632], [-2.638065, 6.429117, 9.875987], [-0.880899, 8.067621, 9.393196], [-2.634605, 9.737527, 8.797325], [-4.392575, 5.829333, 8.308416], [-2.634365, 7.555487, 7.678902], [-0.878096, 9.185501, 7.141912], [-6.151272, 5.31089, 6.60552], [-0.873652, 6.997064, 6.221505], [-2.635279, 8.580953, 5.117716], [-4.392707, 4.828589, 5.115998], [0.928048, 5.274047, 14.202124], [-4.396357, 6.953513, 14.608556], [0.900765, 3.075356, 15.14466], [-4.374115, 10.262327, 15.700037], [0.876286, 6.421163, 16.305217], [-4.392003, 8.070206, 16.806159], [0.88078, 4.1817, 17.366974], [2.6366, 5.84909, 17.913816], [-6.151958, 6.417338, 0.313718], [-4.393421, 8.080961, 0.862474], [0.877815, 4.189967, 1.43012], [-4.394224, 5.835792, 1.924782], [0.876709, 2.002994, 2.542002], [-4.39287, 9.190645, 3.089659], [0.876402, 5.316008, 3.627596], [-4.392138, 7.006584, 4.012824], [-6.13441, 7.403295, 13.094968], [-4.434272, 9.236383, 13.092606], [0.92669, 5.280809, 11.989432], [-4.395238, 6.960928, 11.578459], [0.900327, 3.078717, 11.047213], [-4.373961, 10.261191, 10.50161], [-6.143923, 6.428935, 9.878442], [-4.392353, 8.077597, 9.381596], [0.879791, 4.186002, 8.812157], [2.635718, 5.832668, 8.316994], [0.87365, 2.004423, 7.686552], [-4.393961, 9.188169, 7.141741], [0.877775, 5.307733, 6.610501], [-4.396755, 7.000781, 6.220143], [0.87567, 3.023761, 5.116596], [2.632297, 4.827497, 5.115651], [-2.695433, 5.284215, 14.197722], [2.648777, 6.946285, 14.605081], [-2.664531, 3.066719, 15.143666], [-0.88399, 4.719171, 15.695361], [-2.638681, 6.421431, 16.311111], [-0.877782, 2.519374, 16.787771], [-2.639286, 4.177655, 17.370608], [-0.880194, 5.8387, 17.910889], [0.879256, 6.413234, 0.311014], [-0.879319, 2.522692, 0.857414], [-2.636667, 4.18974, 1.431306], [2.633796, 5.834886, 1.923486], [0.877109, 7.557397, 2.54002], [-0.879698, 3.634484, 3.08883], [-2.635032, 5.317413, 3.628806], [-0.881138, 1.449667, 4.012673], [0.891877, 7.429711, 13.095905], [-0.877368, 3.746403, 13.095056], [-2.694448, 5.291682, 11.992958], [2.647881, 6.952092, 11.583222], [-2.665104, 3.070175, 11.047878], [-0.884999, 4.718618, 10.503851], [0.874767, 6.427528, 9.882708], [-0.878512, 2.525938, 9.401269], [-2.639784, 4.183265, 8.807051], [-0.88102, 5.822229, 8.317671], [0.878829, 7.556436, 7.690614], [-0.881152, 3.629846, 7.146995], [-2.635864, 5.311391, 6.605416], [-0.882475, 1.441637, 6.220514], [-2.63627, 3.025148, 5.116681], [-0.878086, 4.825589, 5.117942]]}}, {"cell": "Σ5(310) tilt boundary with one Mn", "site": "in place of one Co, 0.1 Å from site 5, 12 neighbours at 2.39–2.91 Å and the next at 3.45, +3.4 µB", "energy_from_the_grain_eV": -0.086, "dft_version": "0.2.0", "k_mesh": [5, 4, 2], "energy_eV": -491391.20072299073, "stress_GPa": [[-0.5548, 0.049, -0.0204], [0.049, 0.6465, 0.4458], [-0.0204, 0.4458, -0.074]], "total_site_moment_bohr_magnetons": 188.71, "start_made_by": "relaxation in the learned potential PET-OMat", "start_angstrom": {"symbols": ["Co", "Co", "Co", "Co", "Co", "Co", "Co", "Co", "Co", "Co", "Co", "Co", "Co", "Co", "Co", "Co", "Co", "Co", "Co", "Co", "Co", "Co", "Co", "Co", "Co", "Co", "Co", "Co", "Co", "Co", "Co", "Co", "Co", "Mn", "Co", "Co", "Co", "Co", "Co", "Co", "Co", "Co", "Co", "Co", "Co", "Co", "Co", "Co", "Co", "Co", "Co", "Co", "Co", "Co", "Co", "Co", "Co", "Co", "Co", "Co", "Co", "Co", "Co", "Co", "Co", "Co", "Co", "Co", "Co", "Co", "Co", "Co", "Co", "Co", "Co", "Co", "Co", "Co", "Co", "Co", "Co", "Co", "Co", "Co", "Co", "Co", "Co", "Co", "Co", "Co", "Co", "Co", "Co", "Co", "Co", "Co"], "cell": [[3.5138, 5.555806, 0.0], [-7.0276, 5.555806, 0.0], [0.0, 1.111161, 18.178242]], "positions": [[-2.6804, 10.78291, 14.197565], [-0.878135, 6.936832, 14.592912], [-2.615471, 8.615682, 15.137834], [-4.389524, 4.655671, 15.673054], [-6.175319, 6.39368, 16.311147], [-0.871093, 8.058342, 16.79778], [-2.63408, 9.717837, 17.364861], [-4.39309, 5.832585, 17.891372], [-2.630721, 6.404363, 0.315557], [-0.877009, 8.07189, 0.859184], [-2.636407, 9.734771, 1.426033], [-0.87722, 5.826711, 1.925271], [-2.636937, 7.550393, 2.538914], [-0.879817, 9.185104, 3.088525], [-6.149883, 5.310947, 3.62447], [-0.880996, 7.001194, 4.015013], [-2.610846, 7.451871, 13.078523], [-0.873478, 9.274038, 13.103805], [-2.626272, 10.845871, 11.992678], [-0.870617, 6.970252, 11.58533], [-2.628308, 8.65533, 11.051917], [-4.388584, 4.727264, 10.518791], [-2.634459, 6.452416, 9.888504], [-0.875933, 8.096209, 9.392593], [-2.634318, 9.756803, 8.812967], [-4.392285, 5.843596, 8.320678], [-2.636084, 7.571912, 7.690332], [-0.87939, 9.197244, 7.147421], [-6.149317, 5.322132, 6.609487], [-0.879813, 7.005237, 6.223884], [-2.636375, 8.581889, 5.119907], [-4.393862, 4.827185, 5.117051], [0.877571, 5.247362, 14.193705], [-4.395947, 6.914008, 14.571399], [0.843835, 3.063565, 15.131749], [-4.409772, 10.215882, 15.685807], [0.88152, 6.406691, 16.301404], [-4.398475, 8.06303, 16.83009], [0.872395, 4.162417, 17.376392], [2.631129, 5.825881, 17.912633], [-6.155888, 6.400479, 0.315755], [-4.393681, 8.065179, 0.856907], [0.878283, 4.180044, 1.434579], [-4.393715, 5.822529, 1.915791], [0.877715, 1.99393, 2.53894], [-4.392413, 9.184872, 3.092649], [0.876956, 5.313131, 3.63021], [-4.39343, 6.998003, 4.01188], [-6.172097, 7.447741, 13.07652], [-4.392493, 9.248123, 13.051117], [0.874716, 5.28016, 11.983542], [-4.390601, 6.984536, 11.596969], [0.873532, 3.09506, 11.049938], [-4.389218, 10.275412, 10.521127], [-6.149892, 6.451533, 9.886911], [-4.39134, 8.094166, 9.396158], [0.877953, 4.200433, 8.813663], [2.635704, 5.841456, 8.319687], [0.878884, 2.016421, 7.689761], [-4.392305, 9.197246, 7.14917], [0.876862, 5.321238, 6.608673], [-4.392053, 7.005964, 6.22212], [0.877546, 3.026902, 5.119971], [2.635581, 4.828153, 5.118741], [-2.590952, 5.233843, 14.20506], [2.636204, 6.921739, 14.586135], [-2.619762, 3.05393, 15.139576], [-0.864247, 4.691328, 15.698752], [-2.613123, 6.404175, 16.316074], [-0.879118, 2.495326, 16.801649], [-2.632878, 4.168189, 17.366161], [-0.876205, 5.832691, 17.918014], [0.878773, 6.402475, 0.315715], [-0.881692, 2.512954, 0.863474], [-2.636849, 4.182052, 1.426995], [2.632485, 5.823182, 1.924533], [0.877058, 7.551054, 2.541706], [-0.880262, 3.629589, 3.090437], [-2.637911, 5.312115, 3.625378], [-0.877743, 1.444717, 4.014574], [0.874296, 7.443412, 13.096513], [-0.882798, 3.690207, 13.080464], [-2.638818, 5.288852, 11.998058], [2.623662, 6.967354, 11.584093], [-2.636469, 3.0943, 11.063132], [-0.885172, 4.722104, 10.518555], [0.87741, 6.44893, 9.883055], [-0.882579, 2.538481, 9.391696], [-2.636836, 4.200285, 8.812442], [-0.880745, 5.841526, 8.319401], [0.877429, 7.57169, 7.68735], [-0.879102, 3.641591, 7.147858], [-2.637864, 5.321354, 6.609438], [-0.877904, 1.449898, 6.224145], [-2.636682, 3.025823, 5.119884], [-0.881444, 4.827938, 5.117881]]}, "relaxed_by_dft_angstrom": {"symbols": ["Co", "Co", "Co", "Co", "Co", "Co", "Co", "Co", "Co", "Co", "Co", "Co", "Co", "Co", "Co", "Co", "Co", "Co", "Co", "Co", "Co", "Co", "Co", "Co", "Co", "Co", "Co", "Co", "Co", "Co", "Co", "Co", "Co", "Mn", "Co", "Co", "Co", "Co", "Co", "Co", "Co", "Co", "Co", "Co", "Co", "Co", "Co", "Co", "Co", "Co", "Co", "Co", "Co", "Co", "Co", "Co", "Co", "Co", "Co", "Co", "Co", "Co", "Co", "Co", "Co", "Co", "Co", "Co", "Co", "Co", "Co", "Co", "Co", "Co", "Co", "Co", "Co", "Co", "Co", "Co", "Co", "Co", "Co", "Co", "Co", "Co", "Co", "Co", "Co", "Co", "Co", "Co", "Co", "Co", "Co", "Co"], "cell": [[3.5138, 5.555806, 0.0], [-7.0276, 5.555806, 0.0], [0.0, 1.111161, 18.178242]], "positions": [[-2.719528, 10.754566, 14.196816], [-0.867835, 6.944525, 14.609473], [-2.612066, 8.607204, 15.143355], [-4.387539, 4.641019, 15.675249], [-6.182549, 6.380331, 16.312456], [-0.863346, 8.054843, 16.822335], [-2.634305, 9.702492, 17.366936], [-4.393677, 5.819146, 17.892814], [-2.627918, 6.395169, 0.321416], [-0.876111, 8.066864, 0.86579], [-2.636098, 9.724986, 1.426546], [-0.876512, 5.819482, 1.929691], [-2.637407, 7.543025, 2.541739], [-0.879452, 9.180033, 3.093247], [-6.149763, 5.302843, 3.623781], [-0.883505, 6.998815, 4.013346], [-2.56155, 7.456191, 13.074606], [-0.838398, 9.293914, 13.104056], [-2.624944, 10.857728, 11.994712], [-0.850539, 6.987534, 11.563724], [-2.623993, 8.671235, 11.054327], [-4.38642, 4.747107, 10.517293], [-2.634009, 6.467736, 9.885439], [-0.874946, 8.11151, 9.386591], [-2.632509, 9.765808, 8.811056], [-4.391733, 5.853941, 8.31708], [-2.63626, 7.581383, 7.685277], [-0.878995, 9.206337, 7.144364], [-6.149191, 5.329318, 6.608758], [-0.881113, 7.013229, 6.220621], [-2.636649, 8.584278, 5.116854], [-4.395068, 4.831027, 5.117286], [0.878954, 5.239268, 14.191841], [-4.399754, 6.895632, 14.515007], [0.837545, 3.056255, 15.130647], [-4.421835, 10.180892, 15.704925], [0.88478, 6.397144, 16.309484], [-4.400961, 8.041948, 16.843276], [0.871221, 4.146556, 17.387603], [2.630913, 5.811394, 17.918348], [-6.158664, 6.388519, 0.322495], [-4.393537, 8.054858, 0.860784], [0.87907, 4.171746, 1.439091], [-4.393264, 5.813121, 1.916988], [0.878558, 1.987525, 2.542073], [-4.393497, 9.180524, 3.095716], [0.878828, 5.30896, 3.631703], [-4.393847, 6.994453, 4.010449], [-6.224556, 7.433981, 13.067505], [-4.419691, 9.2372, 13.016324], [0.873574, 5.288046, 11.976005], [-4.39089, 7.016154, 11.606761], [0.868732, 3.103273, 11.045096], [-4.389832, 10.282503, 10.51371], [-6.148907, 6.46274, 9.884341], [-4.390151, 8.104203, 9.393208], [0.875539, 4.207984, 8.810231], [2.636938, 5.849146, 8.316778], [0.877635, 2.025569, 7.68566], [-4.393092, 9.205121, 7.149012], [0.877681, 5.329661, 6.605933], [-4.394174, 7.014804, 6.219869], [0.877931, 3.031422, 5.116826], [2.637819, 4.828614, 5.120677], [-2.554131, 5.226689, 14.210142], [2.632164, 6.915501, 14.602907], [-2.614304, 3.049609, 15.147305], [-0.852232, 4.671728, 15.713654], [-2.608007, 6.397418, 16.320147], [-0.881898, 2.488551, 16.826344], [-2.629003, 4.161018, 17.372019], [-0.873695, 5.823895, 17.922904], [0.880065, 6.395121, 0.323235], [-0.880626, 2.506938, 0.870368], [-2.636769, 4.176015, 1.431006], [2.632847, 5.816279, 1.928716], [0.878447, 7.54466, 2.548378], [-0.878883, 3.625279, 3.096312], [-2.637793, 5.305443, 3.626941], [-0.874193, 1.440601, 4.014057], [0.878893, 7.441849, 13.102481], [-0.890077, 3.701479, 13.056219], [-2.642584, 5.317261, 12.00118], [2.60412, 6.978299, 11.554328], [-2.639775, 3.114451, 11.068468], [-0.88939, 4.732652, 10.516697], [0.874212, 6.457051, 9.870046], [-0.887614, 2.552162, 9.383128], [-2.638849, 4.210287, 8.810449], [-0.884285, 5.850095, 8.31513], [0.876108, 7.581062, 7.681], [-0.881493, 3.650704, 7.143714], [-2.638535, 5.329907, 6.606363], [-0.878246, 1.457485, 6.22222], [-2.637307, 3.028302, 5.115613], [-0.88132, 4.832183, 5.118641]]}}, {"cell": "Σ5(310) tilt boundary with one Mn", "site": "in place of one Co, 0.0 Å from site 8, with like sites only 2.43 Å apart, 12 neighbours at 2.46–2.61 Å and the next at 3.38, +3.4 µB", "energy_from_the_grain_eV": -0.041, "dft_version": "0.2.0", "k_mesh": [5, 4, 2], "energy_eV": -491391.1558753648, "stress_GPa": [[-0.4476, 0.0397, -0.0077], [0.0397, 0.5015, -0.0365], [-0.0077, -0.0365, -0.0702]], "total_site_moment_bohr_magnetons": 188.85, "start_made_by": "relaxation in the learned potential PET-OMat", "start_angstrom": {"symbols": ["Co", "Co", "Co", "Co", "Co", "Co", "Co", "Co", "Co", "Co", "Co", "Co", "Co", "Co", "Co", "Co", "Co", "Co", "Co", "Co", "Co", "Co", "Co", "Co", "Co", "Co", "Co", "Co", "Co", "Co", "Co", "Co", "Co", "Co", "Co", "Co", "Co", "Co", "Co", "Co", "Co", "Co", "Co", "Co", "Co", "Co", "Co", "Co", "Co", "Co", "Co", "Co", "Co", "Co", "Co", "Co", "Co", "Co", "Co", "Co", "Co", "Co", "Co", "Co", "Co", "Co", "Co", "Co", "Co", "Co", "Co", "Co", "Co", "Co", "Co", "Co", "Co", "Co", "Co", "Co", "Co", "Co", "Co", "Co", "Co", "Co", "Mn", "Co", "Co", "Co", "Co", "Co", "Co", "Co", "Co", "Co"], "cell": [[3.5138, 5.555806, 0.0], [-7.0276, 5.555806, 0.0], [0.0, 1.111161, 18.178242]], "positions": [[-2.636835, 10.817111, 14.208493], [-0.879131, 6.946644, 14.585606], [-2.635519, 8.631294, 15.138124], [-4.392896, 4.703667, 15.68272], [-6.151973, 6.426137, 16.30138], [-0.877384, 8.07014, 16.790875], [-2.636309, 9.737643, 17.366253], [-4.392592, 5.846488, 17.908532], [-2.636108, 6.417359, 0.309466], [-0.878923, 8.081448, 0.852656], [-2.636269, 9.748446, 1.425132], [-0.88, 5.835868, 1.916696], [-2.636582, 7.559221, 2.533994], [-0.878633, 9.190665, 3.081088], [-6.153552, 5.319385, 3.627231], [-0.87797, 7.005466, 4.00594], [-2.647449, 7.450708, 13.107666], [-0.878781, 9.241479, 13.106596], [-2.628884, 10.829105, 12.000613], [-0.900757, 6.952671, 11.637553], [-2.633307, 8.634908, 11.072027], [-4.395811, 4.709, 10.526425], [-2.614557, 6.42371, 9.893082], [-0.918203, 8.103843, 9.384067], [-2.639429, 9.733856, 8.817532], [-4.390375, 5.818283, 8.330464], [-2.64192, 7.547233, 7.688136], [-0.896108, 9.180483, 7.140014], [-6.146681, 5.301904, 6.608327], [-0.89732, 6.989957, 6.215915], [-2.636754, 8.578352, 5.113986], [-4.393057, 4.82207, 5.108086], [0.877976, 5.256431, 14.210479], [-4.39467, 6.942289, 14.596426], [0.877618, 3.071275, 15.135564], [-4.393483, 10.261066, 15.684666], [0.877868, 6.427965, 16.296102], [-4.393124, 8.070423, 16.793268], [0.876689, 4.181889, 17.364487], [2.633091, 5.846088, 17.908937], [-6.150172, 6.417149, 0.309522], [-4.393787, 8.081831, 0.854973], [0.876663, 4.191995, 1.424681], [-4.393381, 5.835651, 1.919063], [0.876885, 2.003638, 2.534236], [-4.393397, 9.19251, 3.084489], [0.876708, 5.31881, 3.622671], [-4.393631, 7.006315, 4.008755], [-6.140084, 7.449458, 13.09939], [-4.39082, 9.241088, 13.106336], [0.886472, 5.264709, 12.004939], [-4.392215, 6.958741, 11.593546], [0.885113, 3.088037, 11.063079], [-4.371797, 10.240713, 10.537085], [-6.166848, 6.434913, 9.891804], [-4.385292, 8.06888, 9.397288], [0.888409, 4.152205, 8.800262], [2.671468, 5.816873, 8.285713], [0.88878, 1.999414, 7.683946], [-4.385849, 9.176175, 7.140358], [0.879971, 5.314179, 6.630732], [-4.387991, 6.980842, 6.217587], [0.876944, 3.024162, 5.117476], [2.629118, 4.82507, 5.117207], [-2.635265, 5.2605, 14.211579], [2.635792, 6.945141, 14.58506], [-2.634922, 3.070031, 15.123987], [-0.87906, 4.703963, 15.682708], [-2.633759, 6.428354, 16.299799], [-0.880374, 2.51394, 16.790453], [-2.635967, 4.181207, 17.361889], [-0.879223, 5.846353, 17.908258], [0.877622, 6.416675, 0.308954], [-0.880248, 2.525862, 0.853481], [-2.635727, 4.193004, 1.42462], [2.634434, 5.835134, 1.916415], [0.877605, 7.559743, 2.532611], [-0.880259, 3.636231, 3.085793], [-2.634205, 5.31985, 3.628298], [-0.88028, 1.448425, 4.004897], [0.879253, 7.429874, 13.085963], [-0.878723, 3.685002, 13.107546], [-2.645919, 5.279643, 12.004783], [2.656271, 6.962136, 11.625525], [-2.642487, 3.112652, 11.094595], [-0.893751, 4.682824, 10.548173], [0.874752, 6.453771, 9.876164], [-0.845581, 2.552335, 9.378181], [-2.639803, 4.149576, 8.827683], [-0.91803, 5.802695, 8.287932], [0.874122, 7.585425, 7.619393], [-0.868054, 3.620652, 7.138166], [-2.643816, 5.284751, 6.619673], [-0.864557, 1.436532, 6.213452], [-2.636147, 3.017, 5.122769], [-0.875868, 4.828206, 5.116976]]}, "relaxed_by_dft_angstrom": {"symbols": ["Co", "Co", "Co", "Co", "Co", "Co", "Co", "Co", "Co", "Co", "Co", "Co", "Co", "Co", "Co", "Co", "Co", "Co", "Co", "Co", "Co", "Co", "Co", "Co", "Co", "Co", "Co", "Co", "Co", "Co", "Co", "Co", "Co", "Co", "Co", "Co", "Co", "Co", "Co", "Co", "Co", "Co", "Co", "Co", "Co", "Co", "Co", "Co", "Co", "Co", "Co", "Co", "Co", "Co", "Co", "Co", "Co", "Co", "Co", "Co", "Co", "Co", "Co", "Co", "Co", "Co", "Co", "Co", "Co", "Co", "Co", "Co", "Co", "Co", "Co", "Co", "Co", "Co", "Co", "Co", "Co", "Co", "Co", "Co", "Co", "Co", "Mn", "Co", "Co", "Co", "Co", "Co", "Co", "Co", "Co", "Co"], "cell": [[3.5138, 5.555806, 0.0], [-7.0276, 5.555806, 0.0], [0.0, 1.111161, 18.178242]], "positions": [[-2.638496, 10.820108, 14.212384], [-0.875488, 6.9482, 14.598817], [-2.634032, 8.629681, 15.137167], [-4.394031, 4.707343, 15.687557], [-6.151311, 6.427279, 16.304722], [-0.877344, 8.072765, 16.794268], [-2.636112, 9.737373, 17.365861], [-4.392505, 5.847232, 17.911396], [-2.636337, 6.418897, 0.311503], [-0.87903, 8.083556, 0.854457], [-2.637301, 9.748852, 1.423776], [-0.879779, 5.838719, 1.917171], [-2.635974, 7.559966, 2.536914], [-0.879026, 9.192631, 3.080761], [-6.15632, 5.318543, 3.622322], [-0.875508, 7.00737, 4.00811], [-2.639388, 7.440521, 13.110568], [-0.881924, 9.255184, 13.125956], [-2.643166, 10.83145, 12.005393], [-0.894629, 6.957934, 11.635697], [-2.627073, 8.633508, 11.077892], [-4.399352, 4.712406, 10.533581], [-2.604473, 6.417611, 9.896899], [-0.929057, 8.11433, 9.360906], [-2.639341, 9.730777, 8.816307], [-4.387534, 5.812055, 8.330078], [-2.649159, 7.544946, 7.685326], [-0.903073, 9.177449, 7.128169], [-6.147547, 5.300009, 6.601536], [-0.911845, 6.99104, 6.218791], [-2.641212, 8.579158, 5.107415], [-4.397528, 4.827232, 5.103373], [0.88055, 5.248395, 14.216774], [-4.395067, 6.942615, 14.596091], [0.877517, 3.069715, 15.136396], [-4.391423, 10.259767, 15.686709], [0.878407, 6.426943, 16.29914], [-4.392852, 8.070981, 16.794761], [0.87738, 4.181915, 17.365258], [2.6333, 5.846457, 17.908847], [-6.149707, 6.41828, 0.311101], [-4.393676, 8.082664, 0.855397], [0.87626, 4.193298, 1.42422], [-4.392988, 5.836838, 1.917844], [0.87537, 2.004656, 2.535279], [-4.394411, 9.193592, 3.082339], [0.878859, 5.319267, 3.61848], [-4.395706, 7.005553, 4.005653], [-6.144609, 7.451427, 13.10322], [-4.379364, 9.229384, 13.111903], [0.893892, 5.273348, 12.009558], [-4.393572, 6.959035, 11.596264], [0.884539, 3.093623, 11.065483], [-4.366016, 10.230712, 10.534863], [-6.173697, 6.436371, 9.896254], [-4.379603, 8.05864, 9.397852], [0.892196, 4.140778, 8.792965], [2.677328, 5.813235, 8.281168], [0.897219, 1.998875, 7.679302], [-4.382792, 9.173693, 7.135545], [0.883235, 5.313882, 6.637952], [-4.384823, 6.981555, 6.211377], [0.88054, 3.029417, 5.114883], [2.628414, 4.828114, 5.115632], [-2.63641, 5.263221, 14.214744], [2.634324, 6.948299, 14.597517], [-2.637019, 3.071953, 15.130727], [-0.87912, 4.70627, 15.686621], [-2.634794, 6.429234, 16.303516], [-0.880617, 2.516275, 16.793683], [-2.635457, 4.182349, 17.363082], [-0.878587, 5.848505, 17.909105], [0.877285, 6.41887, 0.309705], [-0.879583, 2.528843, 0.854918], [-2.634952, 4.194446, 1.424818], [2.633687, 5.838689, 1.914329], [0.878303, 7.562307, 2.535039], [-0.879877, 3.63698, 3.087], [-2.632237, 5.319262, 3.628163], [-0.881826, 1.447269, 4.006844], [0.878199, 7.425834, 13.089976], [-0.888285, 3.692152, 13.134706], [-2.639656, 5.272281, 12.005419], [2.653422, 6.982421, 11.619341], [-2.646941, 3.108018, 11.098271], [-0.896413, 4.666261, 10.547467], [0.871293, 6.449045, 9.849056], [-0.841546, 2.555667, 9.346802], [-2.646174, 4.135469, 8.832508], [-0.926446, 5.787664, 8.283656], [0.871939, 7.591959, 7.597774], [-0.864785, 3.61931, 7.123084], [-2.645517, 5.271354, 6.615673], [-0.854916, 1.439531, 6.214967], [-2.63603, 3.018171, 5.129569], [-0.870087, 4.837755, 5.113855]]}}, {"cell": "clean Σ5(100) twist boundary", "dft_version": "0.2.0", "k_mesh": [4, 4, 2], "energy_eV": -513145.8008726877, "stress_GPa": [[2.1205, -0.0032, 0.052], [-0.0032, 2.1253, -0.1039], [0.052, -0.1039, 0.7762]], "total_site_moment_bohr_magnetons": 195.7, "start_made_by": "relaxation in the learned potential PET-OMat", "start_angstrom": {"symbols": ["Co", "Co", "Co", "Co", "Co", "Co", "Co", "Co", "Co", "Co", "Co", "Co", "Co", "Co", "Co", "Co", "Co", "Co", "Co", "Co", "Co", "Co", "Co", "Co", "Co", "Co", "Co", "Co", "Co", "Co", "Co", "Co", "Co", "Co", "Co", "Co", "Co", "Co", "Co", "Co", "Co", "Co", "Co", "Co", "Co", "Co", "Co", "Co", "Co", "Co", "Co", "Co", "Co", "Co", "Co", "Co", "Co", "Co", "Co", "Co", "Co", "Co", "Co", "Co", "Co", "Co", "Co", "Co", "Co", "Co", "Co", "Co", "Co", "Co", "Co", "Co", "Co", "Co", "Co", "Co", "Co", "Co", "Co", "Co", "Co", "Co", "Co", "Co", "Co", "Co", "Co", "Co", "Co", "Co", "Co", "Co", "Co", "Co", "Co", "Co"], "cell": [[7.453895, -2.484632, 0.0], [2.484632, 7.453895, 0.0], [0.041411, -0.082821, 18.012229]], "positions": [[7.555285, 2.411191, 14.566749], [2.457577, 2.412761, 14.564645], [2.53662, 4.83325, 14.547994], [4.999454, 2.428413, 14.39701], [7.508661, -0.006897, 14.579157], [8.761604, 3.664341, 16.238944], [3.777966, 3.635213, 16.248772], [6.243269, 1.19243, 16.242713], [1.264661, 1.160509, 16.253542], [1.291151, 3.660859, 16.351185], [2.486001, 7.464932, 0.010518], [7.440442, 0.000803, 0.009139], [7.444361, 2.511895, 0.010707], [2.500426, 2.479785, 0.010321], [2.503322, 4.995065, 0.011922], [1.223394, 1.243916, 1.786878], [1.245772, 3.738006, 1.681547], [8.720062, 3.747938, 1.788441], [3.739682, 3.717143, 1.787354], [6.204811, 1.275381, 1.787699], [2.422438, 2.496818, 3.469056], [2.486878, 4.914631, 3.468794], [2.488417, 7.46432, 3.637353], [7.458682, 0.075435, 3.467399], [7.521989, 2.493816, 3.467871], [2.769241, 5.7717, 12.472725], [7.165768, -0.792041, 12.474829], [6.664953, 2.788164, 12.49148], [8.703415, 1.23207, 12.642464], [3.291428, 2.215989, 12.460317], [6.980185, 1.015601, 10.80053], [1.482067, 2.015431, 10.790702], [8.460918, 2.968712, 10.796761], [2.963584, 3.974241, 10.785932], [7.464391, -2.47404, 10.688289], [8.698516, 1.25148, 9.016727], [3.215246, 2.239615, 9.018106], [2.741839, 5.705359, 9.016538], [7.203685, -0.715155, 9.016925], [6.733015, 2.747258, 9.015323], [2.964139, 3.974005, 7.240367], [4.972838, 2.495453, 7.345698], [6.980726, 1.01503, 7.238804], [1.48323, 2.018467, 7.239891], [8.462793, 2.970995, 7.239546], [7.170519, -0.787765, 5.558189], [6.658802, 2.782363, 5.558451], [8.699477, 1.253781, 5.389892], [3.285895, 2.209428, 5.559846], [2.773953, 5.778308, 5.559375], [2.586021, -0.073441, 14.566749], [7.426841, 4.897393, 14.564645], [5.021252, -0.136013, 14.547994], [2.514822, 7.397676, 14.39701], [5.024029, 4.962367, 14.579157], [3.792341, 1.17971, 16.238944], [6.262598, -1.33405, 16.248772], [3.758637, 6.161694, 16.242713], [6.233924, 3.645141, 16.253542], [6.260415, 6.145491, 16.351185], [4.970633, 2.495669, 0.010518], [4.95581, 4.970066, 0.009139], [2.475097, 0.027263, 0.010707], [7.469689, 4.964416, 0.010321], [4.987954, 0.025801, 0.011922], [6.192657, 3.728548, 1.786878], [6.215035, 6.222638, 1.681547], [3.750799, 1.263307, 1.788441], [6.224313, -1.25212, 1.787354], [3.720179, 6.244645, 1.787699], [7.391701, 4.98145, 3.469056], [4.97151, -0.054632, 3.468794], [4.973049, 2.495057, 3.637353], [4.97405, 5.044698, 3.467399], [2.552725, 0.009185, 3.467871], [5.253872, 0.802436, 12.472725], [4.681136, 4.177223, 12.474829], [1.69569, 0.303532, 12.49148], [3.734152, -1.252562, 12.642464], [8.260691, 4.700621, 12.460317], [4.495553, 5.984865, 10.80053], [6.451331, 4.500063, 10.790702], [3.491655, 0.48408, 10.796761], [5.448216, -0.995022, 10.785932], [4.979759, 2.495223, 10.688289], [3.729253, -1.233151, 9.016727], [8.184509, 4.724247, 9.018106], [5.226471, 0.736095, 9.016538], [4.719053, 4.254109, 9.016925], [1.763752, 0.262626, 9.015323], [5.448771, -0.995259, 7.240367], [7.45747, -2.473811, 7.345698], [4.496095, 5.984294, 7.238804], [6.452494, 4.503098, 7.239891], [3.49353, 0.486364, 7.239546], [4.685887, 4.181498, 5.558189], [1.689539, 0.297731, 5.558451], [3.730213, -1.230851, 5.389892], [8.255159, 4.69406, 5.559846], [5.258585, 0.809045, 5.559375]]}, "relaxed_by_dft_angstrom": {"symbols": ["Co", "Co", "Co", "Co", "Co", "Co", "Co", "Co", "Co", "Co", "Co", "Co", "Co", "Co", "Co", "Co", "Co", "Co", "Co", "Co", "Co", "Co", "Co", "Co", "Co", "Co", "Co", "Co", "Co", "Co", "Co", "Co", "Co", "Co", "Co", "Co", "Co", "Co", "Co", "Co", "Co", "Co", "Co", "Co", "Co", "Co", "Co", "Co", "Co", "Co", "Co", "Co", "Co", "Co", "Co", "Co", "Co", "Co", "Co", "Co", "Co", "Co", "Co", "Co", "Co", "Co", "Co", "Co", "Co", "Co", "Co", "Co", "Co", "Co", "Co", "Co", "Co", "Co", "Co", "Co", "Co", "Co", "Co", "Co", "Co", "Co", "Co", "Co", "Co", "Co", "Co", "Co", "Co", "Co", "Co", "Co", "Co", "Co", "Co", "Co"], "cell": [[7.453895, -2.484632, 0.0], [2.484632, 7.453895, 0.0], [0.041411, -0.082821, 18.012229]], "positions": [[7.574829, 2.418711, 14.557733], [2.432145, 2.408647, 14.555177], [2.541164, 4.8124, 14.54188], [4.997622, 2.438359, 14.390403], [7.501468, 0.018266, 14.568661], [8.760157, 3.667073, 16.238679], [3.775393, 3.638, 16.252567], [6.242209, 1.196888, 16.241998], [1.262055, 1.164891, 16.256473], [1.288668, 3.663792, 16.35432], [2.48478, 7.466717, 0.010639], [7.432556, 0.006865, 0.010212], [7.447611, 2.520779, 0.010316], [2.496038, 2.474037, 0.010935], [2.510206, 4.99364, 0.011153], [1.222444, 1.245851, 1.785334], [1.245297, 3.739597, 1.678866], [8.720533, 3.748169, 1.787261], [3.738557, 3.717602, 1.785328], [6.205424, 1.27712, 1.787202], [2.399749, 2.491655, 3.476951], [2.492056, 4.89271, 3.477289], [2.486952, 7.46588, 3.64385], [7.45224, 0.099365, 3.477366], [7.544876, 2.500732, 3.477572], [2.786984, 5.782823, 12.481741], [7.147217, -0.809918, 12.484297], [6.650999, 2.804309, 12.497594], [8.710272, 1.224636, 12.649071], [3.307243, 2.195138, 12.470813], [6.981502, 1.012804, 10.800795], [1.482753, 2.0117, 10.786907], [8.463848, 2.965188, 10.797476], [2.965526, 3.969527, 10.783001], [7.465246, -2.477787, 10.685154], [8.699212, 1.249433, 9.016606], [3.215365, 2.22967, 9.017033], [2.750897, 5.702629, 9.016929], [7.196454, -0.715217, 9.016311], [6.736006, 2.75362, 9.016092], [2.965117, 3.972084, 7.241911], [4.973826, 2.494118, 7.348379], [6.981194, 1.015268, 7.239984], [1.482923, 2.017292, 7.241917], [8.464552, 2.970443, 7.240043], [7.152775, -0.802818, 5.550295], [6.644372, 2.799658, 5.549956], [8.699845, 1.251672, 5.383395], [3.301175, 2.189917, 5.549879], [2.793218, 5.792469, 5.549673], [2.605566, -0.06592, 14.557733], [7.401409, 4.893279, 14.555177], [5.025795, -0.156864, 14.54188], [2.51299, 7.407622, 14.390403], [5.016837, 4.987529, 14.568661], [3.790894, 1.182442, 16.238679], [6.260024, -1.331263, 16.252567], [3.757577, 6.166151, 16.241998], [6.231318, 3.649522, 16.256473], [6.257931, 6.148423, 16.35432], [4.969412, 2.497453, 0.010639], [4.947925, 4.976129, 0.010212], [2.478348, 0.036147, 0.010316], [7.465301, 4.958669, 0.010935], [4.994838, 0.024376, 0.011153], [6.191707, 3.730483, 1.785334], [6.21456, 6.224229, 1.678866], [3.751269, 1.263538, 1.787261], [6.223189, -1.251661, 1.785328], [3.720792, 6.246383, 1.787202], [7.369012, 4.976286, 3.476951], [4.976688, -0.076554, 3.477289], [4.971583, 2.496616, 3.64385], [4.967609, 5.068629, 3.477366], [2.575613, 0.016101, 3.477572], [5.271616, 0.813559, 12.481741], [4.662586, 4.159346, 12.484297], [1.681735, 0.319677, 12.497594], [3.741009, -1.259995, 12.649071], [8.276506, 4.679769, 12.470813], [4.49687, 5.982068, 10.800795], [6.452016, 4.496331, 10.786907], [3.494584, 0.480557, 10.797476], [5.450158, -0.999736, 10.783001], [4.980614, 2.491477, 10.685154], [3.729948, -1.235199, 9.016606], [8.184628, 4.714302, 9.017033], [5.235528, 0.733366, 9.016929], [4.711823, 4.254047, 9.016311], [1.766742, 0.268989, 9.016092], [5.449749, -0.99718, 7.241911], [7.458458, -2.475146, 7.348379], [4.496562, 5.984532, 7.239984], [6.452186, 4.501924, 7.241917], [3.495288, 0.485811, 7.240043], [4.668143, 4.166445, 5.550295], [1.675108, 0.315026, 5.549956], [3.730581, -1.232959, 5.383395], [8.270438, 4.674549, 5.549879], [5.27785, 0.823206, 5.549673]]}}, {"cell": "Σ5(100) twist boundary with one Mn", "site": "in place of one Co, with the grains slid, 12 neighbours at 2.58–2.63 Å and the next at 3.40, +3.6 µB", "energy_from_the_grain_eV": -0.336, "dft_version": "0.2.0", "k_mesh": [4, 4, 2], "energy_eV": -511918.64659217873, "stress_GPa": [[1.7054, -0.0029, 0.0476], [-0.0029, 1.7127, -0.0957], [0.0476, -0.0957, 0.1292]], "total_site_moment_bohr_magnetons": 197.04, "start_made_by": "relaxation in the learned potential PET-OMat", "start_angstrom": {"symbols": ["Co", "Co", "Co", "Co", "Co", "Co", "Co", "Co", "Co", "Co", "Co", "Co", "Co", "Co", "Co", "Co", "Co", "Co", "Co", "Co", "Co", "Co", "Co", "Co", "Co", "Co", "Co", "Co", "Co", "Co", "Co", "Co", "Co", "Co", "Co", "Co", "Co", "Co", "Co", "Co", "Co", "Co", "Co", "Co", "Co", "Co", "Co", "Co", "Co", "Co", "Co", "Co", "Co", "Co", "Co", "Co", "Co", "Co", "Co", "Co", "Co", "Co", "Co", "Co", "Co", "Co", "Co", "Co", "Co", "Co", "Co", "Co", "Co", "Co", "Co", "Co", "Co", "Co", "Co", "Co", "Co", "Co", "Co", "Co", "Co", "Co", "Co", "Co", "Co", "Co", "Co", "Co", "Co", "Co", "Co", "Co", "Co", "Co", "Co", "Mn"], "cell": [[7.453895, -2.484632, 0.0], [2.484632, 7.453895, 0.0], [0.041411, -0.082821, 18.012229]], "positions": [[7.026339, 2.111015, 14.544804], [1.992011, 2.180912, 14.392892], [2.045613, 4.697925, 14.578138], [4.57219, 2.17782, 14.565438], [6.920127, -0.29123, 14.557852], [8.226456, 3.435277, 16.246463], [3.248626, 3.403005, 16.26117], [5.760874, 0.936795, 16.355079], [0.80578, 0.941831, 16.245462], [0.791791, 3.39402, 16.255454], [1.97578, 7.238752, 0.00954], [6.960977, -0.240886, 0.015824], [6.975183, 2.273366, 0.016013], [1.982373, 2.246628, 0.012585], [1.979445, 4.725452, 0.007138], [0.758285, 1.017746, 1.785982], [0.762757, 3.473651, 1.782752], [8.194408, 3.50849, 1.784446], [3.214916, 3.488707, 1.783647], [5.716122, 1.010323, 1.701487], [1.967562, 2.245704, 3.635279], [2.008319, 4.765828, 3.480505], [2.039506, 7.204687, 3.476572], [6.908802, -0.223834, 3.464424], [6.991895, 2.216539, 3.461023], [3.256903, 5.966547, 12.659557], [7.747561, -0.532979, 12.476773], [7.231582, 3.056044, 12.486596], [9.163876, 1.43879, 12.488061], [3.70203, 2.518754, 12.507997], [7.439576, 1.241099, 10.794928], [2.001844, 2.244963, 10.69735], [8.97532, 3.249628, 10.81233], [3.475743, 4.2495, 10.799938], [7.967326, -2.251989, 10.805875], [9.189146, 1.523685, 9.025852], [3.747957, 2.49407, 9.026065], [3.244731, 5.972419, 9.02997], [7.69074, -0.493371, 9.029679], [7.22302, 2.988373, 9.02938], [3.459042, 4.257547, 7.253711], [5.479384, 2.745807, 7.280781], [7.462528, 1.250961, 7.279374], [1.994699, 2.24769, 7.358168], [8.975801, 3.271025, 7.252245], [7.790275, -0.578204, 5.530725], [7.280612, 3.111469, 5.527596], [9.122086, 1.454051, 5.559836], [3.649292, 2.559846, 5.52824], [3.255171, 5.99415, 5.384172], [2.05732, -0.372514, 14.545539], [6.961761, 4.665799, 14.393586], [4.530225, -0.269597, 14.577661], [2.086457, 7.145727, 14.566763], [4.436332, 4.679049, 14.55926], [3.259058, 0.952066, 16.246347], [5.732669, -1.564339, 16.261509], [3.276178, 5.905869, 16.353554], [5.775778, 3.424792, 16.246035], [5.763107, 5.879752, 16.255604], [4.461523, 2.268737, 0.015097], [4.47754, 4.727687, 0.010384], [2.006844, -0.209483, 0.010428], [6.951876, 4.731133, 0.012504], [4.464993, -0.242134, 0.01229], [5.735702, 3.513937, 1.7835], [5.721268, 5.967389, 1.783772], [3.214191, 1.032788, 1.782814], [5.691282, -1.491666, 1.781005], [3.231702, 5.979837, 1.682493], [6.937187, 4.730988, 3.634024], [4.465235, -0.212838, 3.461408], [4.514036, 2.265287, 3.458167], [4.413488, 4.774886, 3.482989], [1.996358, -0.278638, 3.481088], [5.741758, 0.997114, 12.657899], [5.26287, 4.433395, 12.478318], [2.262429, 0.571285, 12.486416], [4.194874, -1.046191, 12.488503], [8.671867, 5.005841, 12.50885], [4.954755, 6.209907, 10.799512], [6.970975, 4.729466, 10.698249], [4.005916, 0.764769, 10.8085], [5.95973, -0.719173, 10.796005], [5.483048, 2.71683, 10.802091], [4.223405, -0.971017, 9.028702], [8.726167, 4.982556, 9.023824], [5.72941, 1.003165, 9.021828], [5.19694, 4.472302, 9.027063], [2.257189, 0.49369, 9.027014], [5.967318, -0.735768, 7.280642], [7.98728, -2.246853, 7.254182], [4.953733, 6.195746, 7.252868], [6.96351, 4.732595, 7.357082], [3.9826, 0.761709, 7.27916], [5.255171, 4.388335, 5.556017], [2.310492, 0.576519, 5.556086], [4.149948, -1.081847, 5.531747], [8.669256, 5.04602, 5.554234], [5.738966, 1.022465, 5.363072]]}, "relaxed_by_dft_angstrom": {"symbols": ["Co", "Co", "Co", "Co", "Co", "Co", "Co", "Co", "Co", "Co", "Co", "Co", "Co", "Co", "Co", "Co", "Co", "Co", "Co", "Co", "Co", "Co", "Co", "Co", "Co", "Co", "Co", "Co", "Co", "Co", "Co", "Co", "Co", "Co", "Co", "Co", "Co", "Co", "Co", "Co", "Co", "Co", "Co", "Co", "Co", "Co", "Co", "Co", "Co", "Co", "Co", "Co", "Co", "Co", "Co", "Co", "Co", "Co", "Co", "Co", "Co", "Co", "Co", "Co", "Co", "Co", "Co", "Co", "Co", "Co", "Co", "Co", "Co", "Co", "Co", "Co", "Co", "Co", "Co", "Co", "Co", "Co", "Co", "Co", "Co", "Co", "Co", "Co", "Co", "Co", "Co", "Co", "Co", "Co", "Co", "Co", "Co", "Co", "Co", "Mn"], "cell": [[7.453895, -2.484632, 0.0], [2.484632, 7.453895, 0.0], [0.041411, -0.082821, 18.012229]], "positions": [[7.013115, 2.091397, 14.549482], [2.014522, 2.192538, 14.393534], [2.033931, 4.742814, 14.575633], [4.591045, 2.18038, 14.565233], [6.908071, -0.316474, 14.56141], [8.229868, 3.439787, 16.246144], [3.251027, 3.4089, 16.257421], [5.760266, 0.938771, 16.352544], [0.807775, 0.942731, 16.243734], [0.792469, 3.397348, 16.253619], [1.981753, 7.246334, 0.004492], [6.963853, -0.246134, 0.013014], [6.977778, 2.264617, 0.013718], [1.988453, 2.258381, 0.006642], [1.969956, 4.737432, 0.004038], [0.760603, 1.01847, 1.777252], [0.76834, 3.476977, 1.76913], [8.198435, 3.513673, 1.778616], [3.21834, 3.496684, 1.778742], [5.716217, 1.014894, 1.700776], [1.990425, 2.253818, 3.628503], [1.996562, 4.806968, 3.477903], [2.055694, 7.219479, 3.476066], [6.901959, -0.248279, 3.455546], [6.978521, 2.197033, 3.45555], [3.24485, 5.949209, 12.661532], [7.779582, -0.539706, 12.479205], [7.25958, 3.047407, 12.487818], [9.138065, 1.430677, 12.493473], [3.673318, 2.550178, 12.504565], [7.438634, 1.235119, 10.793212], [2.000038, 2.242358, 10.704738], [8.972149, 3.247646, 10.81392], [3.471614, 4.247744, 10.803421], [7.968932, -2.254646, 10.809504], [9.185561, 1.520729, 9.034281], [3.742304, 2.505136, 9.034824], [3.234971, 5.968146, 9.030143], [7.702951, -0.506459, 9.03675], [7.226667, 2.980412, 9.036091], [3.461659, 4.253421, 7.255981], [5.471222, 2.743141, 7.295591], [7.462746, 1.250522, 7.294851], [1.992926, 2.24364, 7.35643], [8.97245, 3.259952, 7.255438], [7.81022, -0.589656, 5.523158], [7.308959, 3.093246, 5.52554], [9.088109, 1.435406, 5.556516], [3.629509, 2.589962, 5.527268], [3.236598, 5.976469, 5.377445], [2.042953, -0.391577, 14.551128], [6.983654, 4.677177, 14.393541], [4.517806, -0.224912, 14.574011], [2.104654, 7.148901, 14.566977], [4.424985, 4.653695, 14.562974], [3.262346, 0.956942, 16.245312], [5.733814, -1.55855, 16.25681], [3.275749, 5.908053, 16.349685], [5.77883, 3.425676, 16.242828], [5.763491, 5.883763, 16.254335], [4.469297, 2.277584, 0.012514], [4.482062, 4.723419, 0.00504], [2.008147, -0.217098, 0.005725], [6.957461, 4.742944, 0.006664], [4.454093, -0.229009, 0.012044], [5.739757, 3.520151, 1.769336], [5.720239, 5.971148, 1.777481], [3.212493, 1.039198, 1.770293], [5.692647, -1.48941, 1.7701], [3.231719, 5.984339, 1.679134], [6.959128, 4.73854, 3.628522], [4.452169, -0.16915, 3.458872], [4.535692, 2.278434, 3.458268], [4.410268, 4.749607, 3.475565], [1.980626, -0.293361, 3.474334], [5.729585, 0.979801, 12.660246], [5.292492, 4.428475, 12.479558], [2.291534, 0.560452, 12.487966], [4.169858, -1.056463, 12.492757], [8.645134, 5.035658, 12.504895], [4.954349, 6.203654, 10.798931], [6.969346, 4.726673, 10.704712], [4.003517, 0.762375, 10.807886], [5.957156, -0.721177, 10.797418], [5.483686, 2.714143, 10.803834], [4.215844, -0.979012, 9.035696], [8.72648, 4.988885, 9.033383], [5.720132, 0.999064, 9.028632], [5.203065, 4.463728, 9.035577], [2.256705, 0.480993, 9.034971], [5.971313, -0.741011, 7.295451], [7.980739, -2.250438, 7.257183], [4.953778, 6.195185, 7.25699], [6.962203, 4.728199, 7.356781], [3.979032, 0.750792, 7.295835], [5.28647, 4.367784, 5.555355], [2.355302, 0.569082, 5.557467], [4.131777, -1.087379, 5.525866], [8.637573, 5.087461, 5.558775], [5.720359, 1.003754, 5.382758]]}}, {"cell": "Σ5(100) twist boundary with one Mn", "site": "in place of one Co, 0.0 Å from site 6, with like sites only 2.45 Å apart, 12 neighbours at 2.45–2.59 Å and the next at 3.42, +3.3 µB", "energy_from_the_grain_eV": 0.117, "dft_version": "0.2.0", "k_mesh": [4, 4, 2], "energy_eV": -511918.191760262, "stress_GPa": [[1.6021, -0.0014, 0.104], [-0.0014, 1.661, -0.0412], [0.104, -0.0412, 0.0188]], "total_site_moment_bohr_magnetons": 196.81, "start_made_by": "relaxation in the learned potential PET-OMat", "start_angstrom": {"symbols": ["Co", "Co", "Co", "Co", "Co", "Co", "Co", "Co", "Co", "Co", "Co", "Co", "Co", "Co", "Co", "Co", "Co", "Co", "Co", "Co", "Co", "Co", "Co", "Co", "Co", "Co", "Co", "Co", "Co", "Co", "Co", "Co", "Co", "Co", "Co", "Co", "Co", "Co", "Co", "Co", "Co", "Co", "Co", "Co", "Co", "Co", "Co", "Co", "Co", "Co", "Co", "Co", "Co", "Co", "Co", "Mn", "Co", "Co", "Co", "Co", "Co", "Co", "Co", "Co", "Co", "Co", "Co", "Co", "Co", "Co", "Co", "Co", "Co", "Co", "Co", "Co", "Co", "Co", "Co", "Co", "Co", "Co", "Co", "Co", "Co", "Co", "Co", "Co", "Co", "Co", "Co", "Co", "Co", "Co", "Co", "Co", "Co", "Co", "Co", "Co"], "cell": [[7.453895, -2.484632, 0.0], [2.484632, 7.453895, 0.0], [0.041411, -0.082821, 18.012229]], "positions": [[7.578758, 2.408544, 14.563046], [2.408896, 2.426954, 14.527712], [2.541895, 4.826759, 14.542328], [5.01069, 2.441155, 14.368779], [7.497321, 0.019221, 14.568819], [8.759162, 3.665452, 16.244534], [3.772135, 3.683232, 16.258039], [6.283792, 1.183452, 16.258701], [1.233213, 1.171354, 16.258826], [1.300017, 3.65785, 16.362987], [2.479909, 7.470347, 0.019913], [7.437161, 0.006854, 0.02468], [7.454373, 2.516585, 0.021174], [2.484171, 2.491598, 0.041327], [2.51276, 5.000969, 0.021325], [1.219388, 1.246866, 1.796804], [1.247608, 3.743892, 1.694037], [8.721302, 3.749078, 1.802743], [3.738636, 3.722497, 1.797456], [6.210232, 1.277584, 1.798791], [2.401927, 2.490356, 3.482887], [2.492842, 4.892966, 3.491064], [2.488702, 7.465526, 3.65546], [7.45269, 0.099012, 3.488151], [7.544345, 2.502371, 3.490264], [2.787782, 5.79079, 12.480809], [7.150832, -0.799237, 12.480909], [6.65621, 2.815797, 12.501685], [8.710539, 1.23367, 12.650416], [3.30931, 2.199581, 12.464364], [6.983822, 1.022467, 10.802838], [1.483816, 2.018948, 10.785551], [8.465352, 2.974966, 10.799505], [2.96476, 3.976548, 10.78241], [7.466096, -2.469967, 10.684973], [8.699311, 1.257523, 9.019448], [3.21622, 2.236466, 9.019828], [2.751422, 5.709377, 9.019106], [7.197463, -0.706917, 9.019453], [6.737688, 2.761013, 9.018451], [2.966124, 3.977863, 7.247211], [4.975119, 2.499522, 7.353558], [6.982549, 1.021851, 7.244013], [1.484323, 2.023524, 7.247214], [8.465132, 2.976032, 7.24427], [7.154086, -0.799032, 5.558773], [6.643207, 2.807496, 5.557418], [8.701567, 1.255755, 5.390803], [3.303457, 2.195541, 5.555769], [2.794892, 5.799274, 5.55846], [2.609136, -0.059534, 14.536928], [7.389569, 4.864679, 14.553849], [5.052989, -0.202935, 14.505788], [2.502872, 7.420515, 14.38903], [5.013975, 4.993276, 14.561498], [3.79863, 1.191781, 16.259102], [6.248126, -1.331108, 16.264092], [3.766959, 6.183955, 16.241248], [6.21582, 3.631788, 16.263755], [6.256774, 6.116932, 16.355198], [4.986388, 2.512188, 0.042442], [4.946675, 4.977311, 0.024056], [2.462192, 0.022315, 0.036881], [7.459313, 4.94985, 0.021913], [5.011231, 0.00102, 0.044027], [6.19316, 3.729648, 1.800266], [6.213182, 6.220203, 1.690813], [3.751354, 1.26235, 1.780212], [6.221014, -1.252635, 1.795847], [3.720489, 6.250243, 1.799384], [7.371644, 4.979944, 3.489191], [4.974292, -0.071441, 3.48176], [4.96863, 2.496825, 3.64979], [4.968465, 5.070762, 3.488173], [2.578, 0.02052, 3.484378], [5.270971, 0.821281, 12.477206], [4.65965, 4.166902, 12.477876], [1.679753, 0.325461, 12.492066], [3.73954, -1.261162, 12.640692], [8.278264, 4.693541, 12.469244], [4.496073, 5.987558, 10.797949], [6.453507, 4.502319, 10.785666], [3.495033, 0.484968, 10.796963], [5.452214, -0.992277, 10.781435], [4.983137, 2.499866, 10.685345], [3.730751, -1.227942, 9.019325], [8.185449, 4.721575, 9.019612], [5.236827, 0.740546, 9.019952], [4.712409, 4.26062, 9.01882], [1.768084, 0.27647, 9.018396], [5.450644, -0.990099, 7.246637], [7.460278, -2.468499, 7.354755], [4.498147, 5.991402, 7.244944], [6.452847, 4.508822, 7.247421], [3.496996, 0.492205, 7.244239], [4.668392, 4.171267, 5.557947], [1.676505, 0.321739, 5.555328], [3.73147, -1.226766, 5.390079], [8.272571, 4.679667, 5.55896], [5.280781, 0.82853, 5.553503]]}, "relaxed_by_dft_angstrom": {"symbols": ["Co", "Co", "Co", "Co", "Co", "Co", "Co", "Co", "Co", "Co", "Co", "Co", "Co", "Co", "Co", "Co", "Co", "Co", "Co", "Co", "Co", "Co", "Co", "Co", "Co", "Co", "Co", "Co", "Co", "Co", "Co", "Co", "Co", "Co", "Co", "Co", "Co", "Co", "Co", "Co", "Co", "Co", "Co", "Co", "Co", "Co", "Co", "Co", "Co", "Co", "Co", "Co", "Co", "Co", "Co", "Mn", "Co", "Co", "Co", "Co", "Co", "Co", "Co", "Co", "Co", "Co", "Co", "Co", "Co", "Co", "Co", "Co", "Co", "Co", "Co", "Co", "Co", "Co", "Co", "Co", "Co", "Co", "Co", "Co", "Co", "Co", "Co", "Co", "Co", "Co", "Co", "Co", "Co", "Co", "Co", "Co", "Co", "Co", "Co", "Co"], "cell": [[7.453895, -2.484632, 0.0], [2.484632, 7.453895, 0.0], [0.041411, -0.082821, 18.012229]], "positions": [[7.580157, 2.398967, 14.567519], [2.381544, 2.432133, 14.514596], [2.543108, 4.836144, 14.541895], [5.010027, 2.455402, 14.34167], [7.466593, 0.022624, 14.567765], [8.755032, 3.666127, 16.246767], [3.776842, 3.708928, 16.258955], [6.293213, 1.189636, 16.268872], [1.210186, 1.178016, 16.261522], [1.305767, 3.651348, 16.359951], [2.468989, 7.477498, 0.023874], [7.435916, 0.006807, 0.036944], [7.45515, 2.512727, 0.028644], [2.480002, 2.504448, 0.051618], [2.508747, 5.008313, 0.027429], [1.211842, 1.254865, 1.805856], [1.244916, 3.745948, 1.701169], [8.718915, 3.751253, 1.809199], [3.736585, 3.730737, 1.803876], [6.209811, 1.277049, 1.80017], [2.40442, 2.498699, 3.484606], [2.490959, 4.905513, 3.493852], [2.486868, 7.47076, 3.663331], [7.447629, 0.101143, 3.495925], [7.542263, 2.503568, 3.493074], [2.786994, 5.783928, 12.471592], [7.166591, -0.796242, 12.472925], [6.675344, 2.817899, 12.498829], [8.71608, 1.234737, 12.643285], [3.309676, 2.183426, 12.464578], [6.991912, 1.020595, 10.795047], [1.490978, 2.013825, 10.780458], [8.470424, 2.974015, 10.795405], [2.969467, 3.969796, 10.779714], [7.468245, -2.473579, 10.675248], [8.705322, 1.253375, 9.016541], [3.223055, 2.233198, 9.017801], [2.753919, 5.703915, 9.016487], [7.204128, -0.711289, 9.015478], [6.739909, 2.755297, 9.016069], [2.970535, 3.972898, 7.24576], [4.978633, 2.494648, 7.349756], [6.986038, 1.018494, 7.245825], [1.489825, 2.019461, 7.246179], [8.468749, 2.973496, 7.245256], [7.164193, -0.798835, 5.56537], [6.650756, 2.799488, 5.563387], [8.704593, 1.2554, 5.392434], [3.303075, 2.191218, 5.556704], [2.796163, 5.792869, 5.563772], [2.595991, -0.03229, 14.523367], [7.381058, 4.842393, 14.541821], [5.030618, -0.216092, 14.490679], [2.495492, 7.418128, 14.382029], [5.00976, 5.020044, 14.554267], [3.802125, 1.202824, 16.25607], [6.231864, -1.32661, 16.264821], [3.763487, 6.193785, 16.250829], [6.21371, 3.629807, 16.273409], [6.250544, 6.107306, 16.35783], [4.992545, 2.523355, 0.05808], [4.945071, 4.978281, 0.038042], [2.447988, 0.022208, 0.04587], [7.455351, 4.949583, 0.031074], [5.003808, -0.000244, 0.054539], [6.188863, 3.730289, 1.805272], [6.2065, 6.220107, 1.696778], [3.746998, 1.266271, 1.778186], [6.216316, -1.249019, 1.80262], [3.72005, 6.257145, 1.802928], [7.369618, 4.97922, 3.492472], [4.969492, -0.065884, 3.481543], [4.971199, 2.498714, 3.65482], [4.963441, 5.073937, 3.494036], [2.572314, 0.02879, 3.48693], [5.286673, 0.813019, 12.47264], [4.665081, 4.167256, 12.477359], [1.683555, 0.304947, 12.472183], [3.737742, -1.262076, 12.627169], [8.283055, 4.704059, 12.459383], [4.4969, 5.979486, 10.78675], [6.457611, 4.500348, 10.779511], [3.501135, 0.479978, 10.788132], [5.461906, -0.992746, 10.775022], [4.986234, 2.494578, 10.690635], [3.736129, -1.23274, 9.015656], [8.189685, 4.718898, 9.016046], [5.240284, 0.738855, 9.016757], [4.717958, 4.251961, 9.015674], [1.771469, 0.270713, 9.014203], [5.454576, -0.993431, 7.245515], [7.463327, -2.473363, 7.353251], [4.502366, 5.985687, 7.246732], [6.456593, 4.503924, 7.246518], [3.501583, 0.488682, 7.244812], [4.674439, 4.170578, 5.562795], [1.683853, 0.311482, 5.563404], [3.733855, -1.228233, 5.391262], [8.270709, 4.680826, 5.562293], [5.283171, 0.82035, 5.556072]]}}], "run_times": ["r²SCAN equation of state in the DFT code (1 atoms): 20 s on 16 vCPUs (Intel Xeon).", "vibrations with the learned potential PET-OMat (108 atoms): 93 s on 16 vCPUs (AMD EPYC).", "search for sites, and vibrations, with the learned potential PET-OMat, 4 runs (88 to 108 atoms): 71 to 143 s each on 16 vCPUs (AMD EPYC, Intel Xeon).", "r²SCAN relaxation, 3 runs (108 atoms): 507 to 1,104 s each on 16 vCPUs (AMD EPYC).", "search for the boundary's structure with the learned potential PET-OMat, 3 runs (88 to 100 atoms): 51 to 63 s each on 16 vCPUs (AMD EPYC).", "r²SCAN relaxation, 19 runs (88 to 100 atoms): 666 to 3,144 s each on 60 vCPUs (AMD EPYC, Intel Xeon)."]}